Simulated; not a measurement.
{"material": "N in Mo at 750 K", "family": "solutes at the grain boundaries of liners, plugs and other chip metals", "design": {"metal": "Mo", "solute": "N", "kelvin": 750}, "subject": "A solute's segregation to high-angle grain boundaries of a metal", "method": "The DFT code: r²SCAN with PAW at 420 eV and Gaussian smearing of 0.2 eV, extrapolated to none, with spin where the host is Co, and a starting spin on solutes that may keep one. One solute lies in a crystal of 96 to 128 atoms, or at one of three high-angle boundaries in a periodic bicrystal of 80 to 112. The learned potential PET-OMat (or PET-MAD, for Ti, and for O and F in Co, Mo and W) picks up to four sites at each, and DFT relaxes them. The boundaries' widths, the harmonic vibrations and the thermal expansion come from such a potential. White and Coghlan's isotherm combines the sites. Each energy is corrected, from DFT's stress, for the strain that the cell would release if the grain could swell or the boundary widen. The boundary's stiffness is the potential's.", "check_against_measurements": {"summary": "No usable free energy of one solute was found measured in any of these metals, so the checks are on others. On fourteen pairs in Cu, Ni, Al, Pt and Nb, the change between two solutes was 0.28 eV off, against 0.46 for predicting no change, and on ten in Fe it was 0.55 against 0.35, mostly since P and S were 1.1 and 0.7 eV too strong, with nearly every large change in the right direction. The measured values were about 0.6 of ours, so the error grows with the strength. Four pairs in hcp metals were checked, which is too few for a verdict. Ca and Y in Mg (−0.37 and −0.25 eV) were near the −0.32 and −0.27 that we derived from single boundaries' profiles (Mouhib 2024, whose own value from the peak is about −0.16, and Robson 2016). Co and Cr in Zr were too strong by 1.2 and 0.5 eV, against tracer diffusion's −0.07 and 0 (Corvalán Moya 2007), and the cause is unchecked. In an as-grown Ru film, which needn't be at equilibrium, one impurity that segregates in our calculation wasn't enriched at the boundaries (Wang and co-workers). Nothing checks the deepest site or the added volume, and the clean boundaries' energies, which the reports print, failed a check against hot metals, by threefold in W and Mo.", "properties": {"free energy of segregation to the boundaries": {"bar": "unchecked", "least_change_taken_as_resolved": "0.7 eV"}}, "failed": {"a clean boundary's energy": "an error in a change of 0.60 in the logarithm, against a bar of 0.30 and 0.50 for predicting no change"}}, "limits": "Three ordered boundaries stand for a polycrystal's. The sites fill independently, so solutes neither attract nor repel one another, beyond their own images 5 to 10 Å away. Whether the solute would dissolve or precipitate isn't tested. A site is set aside if the boundary rebuilds around it and stays so without the solute. In the small cell one grain can slide about 1 Å towards a solute. Such sites are kept, and their number is rough. A solute with no preference comes out near −0.05 eV, since the sites that are counted can make several monolayers. The boundaries in Ti, hcp Co and Au include twins or other boundaries of low energy, since some that are more general rebuild in the potential. r²SCAN in the DFT code gives hcp Co a fault of −75 mJ/m², against a measured 27 (Korner 1983), and magnetises Pd, which is held nonmagnetic here. The causes are unchecked. A solute with spin starts from one state in each cell, and no lower one is sought. In test cells of non-magnetic metals, of which only Cu's had a grain boundary, other starts lowered none by more than 0.13 eV, except Co in Au (0.7 eV). At the twist boundaries of Ti and hcp Co, the k-mesh lacks some of the cell's symmetry along its long axis, which the DFT code may warn of. The effect wasn't measured.", "values": [{"property": "volume that one dissolved atom adds", "value": 7.801, "unit": "Å³"}, {"property": "free energy of segregation to the boundaries", "value": -1.937, "unit": "eV"}, {"property": "segregation energy at the deepest site that was calculated", "value": -2.486, "unit": "eV"}], "free_energy_of_segregation_eV_by_kelvin": {"400": -2.17, "500": -2.103, "600": -2.036, "700": -1.97, "800": -1.906, "900": -1.844}, "report": "Mo is bcc here, with a = 3.151 Å and a bulk modulus of 271 GPa.\nIn the grain, N (interstitial, 6 neighbours at 1.93–2.19 Å and the next at 3.54) changes the volume by +7.80 Å³, or +50% of one Mo atom's. The learned potential PET-OMat relaxed that cell, and r²SCAN relaxed it further.\nThe energy to move one N from the grain to each site, without vibrations, so that a negative one attracts it. The learned potential PET-OMat picked and first relaxed these sites, and r²SCAN in the DFT code relaxed them further wherever its forces asked for that. A site's number names a place in that clean boundary, and is the same for every solute in this metal. Its count can take in other sites that are nearly alike.\n  Σ3(111) tilt, clean 2.05 J/m² at 0 K:\n    -2.42 eV, counted as 5.8 sites/nm² (interstitial, 6 neighbours at 2.11–2.17 Å and the next at 3.42)\n  Σ5(310) tilt, clean 1.83 J/m² at 0 K:\n    -1.92 eV, counted as 6.4 sites/nm² (interstitial, 8 neighbours at 2.11–2.84 Å and the next at 3.61)\n    -1.33 eV, counted as 6.4 sites/nm² (interstitial, 5 neighbours at 1.97–2.15 Å and the next at 3.19)\n    -1.21 eV, counted as 6.4 sites/nm² (interstitial, 6 neighbours at 1.95–2.37 Å and the next at 3.52)\n  Σ5(210) tilt, clean 2.24 J/m² at 0 K:\n    -2.49 eV, counted as 4.5 sites/nm² (interstitial, 6 neighbours at 2.08–2.20 Å and the next at 3.46)\n    -2.42 eV, counted as 4.5 sites/nm² (interstitial, 6 neighbours at 2.07–2.19 Å and the next at 3.44)\n    -2.13 eV, counted as 4.5 sites/nm² (interstitial, 5 neighbours at 1.99–2.08 Å and the next at 3.26)\n    Sites set aside, since the metal stayed rebuilt in the potential once the solute was gone: 1.\nTo the three boundaries together, at 750 K and a quarter of a monolayer, the free energy of segregation is -1.94 eV. It would be -2.24 without the vibrations and thermal expansion, which are the learned potential's, on the structures that it relaxed.", "cells": [{"cell": "clean grain", "k_mesh": [6, 6, 6], "energy_eV": -635852.1504372944, "stress_GPa": [[0.0661, 0.0, -0.0], [0.0, 0.0661, 0.0], [-0.0, 0.0, 0.0661]], "total_site_moment_bohr_magnetons": 0.0, "start_made_by": "the ideal lattice", "start_angstrom": {"symbols": ["Mo", "Mo", "Mo", "Mo", "Mo", "Mo", "Mo", "Mo", "Mo", "Mo", "Mo", "Mo", "Mo", "Mo", "Mo", "Mo", "Mo", "Mo", "Mo", "Mo", "Mo", "Mo", "Mo", "Mo", "Mo", "Mo", "Mo", "Mo", "Mo", "Mo", "Mo", "Mo", "Mo", "Mo", "Mo", "Mo", "Mo", "Mo", "Mo", "Mo", "Mo", "Mo", "Mo", "Mo", "Mo", "Mo", "Mo", "Mo", "Mo", "Mo", "Mo", "Mo", "Mo", "Mo", "Mo", "Mo", "Mo", "Mo", "Mo", "Mo", "Mo", "Mo", "Mo", "Mo", "Mo", "Mo", "Mo", "Mo", "Mo", "Mo", "Mo", "Mo", "Mo", "Mo", "Mo", "Mo", "Mo", "Mo", "Mo", "Mo", "Mo", "Mo", "Mo", "Mo", "Mo", "Mo", "Mo", "Mo", "Mo", "Mo", "Mo", "Mo", "Mo", "Mo", "Mo", "Mo", "Mo", "Mo", "Mo", "Mo", "Mo", "Mo", "Mo", "Mo", "Mo", "Mo", "Mo", "Mo", "Mo", "Mo", "Mo", "Mo", "Mo", "Mo", "Mo", "Mo", "Mo", "Mo", "Mo", "Mo", "Mo", "Mo", "Mo", "Mo", "Mo", "Mo", "Mo", "Mo"], "cell": [[12.6044, 0.0, 0.0], [0.0, 12.6044, 0.0], [0.0, 0.0, 12.6044]], "positions": [[0.0, 0.0, 0.0], [1.57555, 1.57555, 1.57555], [0.0, 0.0, 3.1511], [1.57555, 1.57555, 4.72665], [0.0, 0.0, 6.3022], [1.57555, 1.57555, 7.87775], [0.0, 0.0, 9.4533], [1.57555, 1.57555, 11.02885], [0.0, 3.1511, 0.0], [1.57555, 4.72665, 1.57555], [0.0, 3.1511, 3.1511], [1.57555, 4.72665, 4.72665], [0.0, 3.1511, 6.3022], [1.57555, 4.72665, 7.87775], [0.0, 3.1511, 9.4533], [1.57555, 4.72665, 11.02885], [0.0, 6.3022, 0.0], [1.57555, 7.87775, 1.57555], [0.0, 6.3022, 3.1511], [1.57555, 7.87775, 4.72665], [0.0, 6.3022, 6.3022], [1.57555, 7.87775, 7.87775], [0.0, 6.3022, 9.4533], [1.57555, 7.87775, 11.02885], [0.0, 9.4533, 0.0], [1.57555, 11.02885, 1.57555], [0.0, 9.4533, 3.1511], [1.57555, 11.02885, 4.72665], [0.0, 9.4533, 6.3022], [1.57555, 11.02885, 7.87775], [0.0, 9.4533, 9.4533], [1.57555, 11.02885, 11.02885], [3.1511, 0.0, 0.0], [4.72665, 1.57555, 1.57555], [3.1511, 0.0, 3.1511], [4.72665, 1.57555, 4.72665], [3.1511, 0.0, 6.3022], [4.72665, 1.57555, 7.87775], [3.1511, 0.0, 9.4533], [4.72665, 1.57555, 11.02885], [3.1511, 3.1511, 0.0], [4.72665, 4.72665, 1.57555], [3.1511, 3.1511, 3.1511], [4.72665, 4.72665, 4.72665], [3.1511, 3.1511, 6.3022], [4.72665, 4.72665, 7.87775], [3.1511, 3.1511, 9.4533], [4.72665, 4.72665, 11.02885], [3.1511, 6.3022, 0.0], [4.72665, 7.87775, 1.57555], [3.1511, 6.3022, 3.1511], [4.72665, 7.87775, 4.72665], [3.1511, 6.3022, 6.3022], [4.72665, 7.87775, 7.87775], [3.1511, 6.3022, 9.4533], [4.72665, 7.87775, 11.02885], [3.1511, 9.4533, 0.0], [4.72665, 11.02885, 1.57555], [3.1511, 9.4533, 3.1511], [4.72665, 11.02885, 4.72665], [3.1511, 9.4533, 6.3022], [4.72665, 11.02885, 7.87775], [3.1511, 9.4533, 9.4533], [4.72665, 11.02885, 11.02885], [6.3022, 0.0, 0.0], [7.87775, 1.57555, 1.57555], [6.3022, 0.0, 3.1511], [7.87775, 1.57555, 4.72665], [6.3022, 0.0, 6.3022], [7.87775, 1.57555, 7.87775], [6.3022, 0.0, 9.4533], [7.87775, 1.57555, 11.02885], [6.3022, 3.1511, 0.0], [7.87775, 4.72665, 1.57555], [6.3022, 3.1511, 3.1511], [7.87775, 4.72665, 4.72665], [6.3022, 3.1511, 6.3022], [7.87775, 4.72665, 7.87775], [6.3022, 3.1511, 9.4533], [7.87775, 4.72665, 11.02885], [6.3022, 6.3022, 0.0], [7.87775, 7.87775, 1.57555], [6.3022, 6.3022, 3.1511], [7.87775, 7.87775, 4.72665], [6.3022, 6.3022, 6.3022], [7.87775, 7.87775, 7.87775], [6.3022, 6.3022, 9.4533], [7.87775, 7.87775, 11.02885], [6.3022, 9.4533, 0.0], [7.87775, 11.02885, 1.57555], [6.3022, 9.4533, 3.1511], [7.87775, 11.02885, 4.72665], [6.3022, 9.4533, 6.3022], [7.87775, 11.02885, 7.87775], [6.3022, 9.4533, 9.4533], [7.87775, 11.02885, 11.02885], [9.4533, 0.0, 0.0], [11.02885, 1.57555, 1.57555], [9.4533, 0.0, 3.1511], [11.02885, 1.57555, 4.72665], [9.4533, 0.0, 6.3022], [11.02885, 1.57555, 7.87775], [9.4533, 0.0, 9.4533], [11.02885, 1.57555, 11.02885], [9.4533, 3.1511, 0.0], [11.02885, 4.72665, 1.57555], [9.4533, 3.1511, 3.1511], [11.02885, 4.72665, 4.72665], [9.4533, 3.1511, 6.3022], [11.02885, 4.72665, 7.87775], [9.4533, 3.1511, 9.4533], [11.02885, 4.72665, 11.02885], [9.4533, 6.3022, 0.0], [11.02885, 7.87775, 1.57555], [9.4533, 6.3022, 3.1511], [11.02885, 7.87775, 4.72665], [9.4533, 6.3022, 6.3022], [11.02885, 7.87775, 7.87775], [9.4533, 6.3022, 9.4533], [11.02885, 7.87775, 11.02885], [9.4533, 9.4533, 0.0], [11.02885, 11.02885, 1.57555], [9.4533, 9.4533, 3.1511], [11.02885, 11.02885, 4.72665], [9.4533, 9.4533, 6.3022], [11.02885, 11.02885, 7.87775], [9.4533, 9.4533, 9.4533], [11.02885, 11.02885, 11.02885]]}, "relaxed_by_dft_angstrom": {"symbols": ["Mo", "Mo", "Mo", "Mo", "Mo", "Mo", "Mo", "Mo", "Mo", "Mo", "Mo", "Mo", "Mo", "Mo", "Mo", "Mo", "Mo", "Mo", "Mo", "Mo", "Mo", "Mo", "Mo", "Mo", "Mo", "Mo", "Mo", "Mo", "Mo", "Mo", "Mo", "Mo", "Mo", "Mo", "Mo", "Mo", "Mo", "Mo", "Mo", "Mo", "Mo", "Mo", "Mo", "Mo", "Mo", "Mo", "Mo", "Mo", "Mo", "Mo", "Mo", "Mo", "Mo", "Mo", "Mo", "Mo", "Mo", "Mo", "Mo", "Mo", "Mo", "Mo", "Mo", "Mo", "Mo", "Mo", "Mo", "Mo", "Mo", "Mo", "Mo", "Mo", "Mo", "Mo", "Mo", "Mo", "Mo", "Mo", "Mo", "Mo", "Mo", "Mo", "Mo", "Mo", "Mo", "Mo", "Mo", "Mo", "Mo", "Mo", "Mo", "Mo", "Mo", "Mo", "Mo", "Mo", "Mo", "Mo", "Mo", "Mo", "Mo", "Mo", "Mo", "Mo", "Mo", "Mo", "Mo", "Mo", "Mo", "Mo", "Mo", "Mo", "Mo", "Mo", "Mo", "Mo", "Mo", "Mo", "Mo", "Mo", "Mo", "Mo", "Mo", "Mo", "Mo", "Mo", "Mo", "Mo"], "cell": [[12.6044, 0.0, 0.0], [0.0, 12.6044, 0.0], [0.0, 0.0, 12.6044]], "positions": [[0.0, 0.0, 0.0], [1.57555, 1.57555, 1.57555], [0.0, 0.0, 3.1511], [1.57555, 1.57555, 4.72665], [0.0, 0.0, 6.3022], [1.57555, 1.57555, 7.87775], [0.0, 0.0, 9.4533], [1.57555, 1.57555, 11.02885], [0.0, 3.1511, 0.0], [1.57555, 4.72665, 1.57555], [0.0, 3.1511, 3.1511], [1.57555, 4.72665, 4.72665], [0.0, 3.1511, 6.3022], [1.57555, 4.72665, 7.87775], [0.0, 3.1511, 9.4533], [1.57555, 4.72665, 11.02885], [0.0, 6.3022, 0.0], [1.57555, 7.87775, 1.57555], [0.0, 6.3022, 3.1511], [1.57555, 7.87775, 4.72665], [0.0, 6.3022, 6.3022], [1.57555, 7.87775, 7.87775], [0.0, 6.3022, 9.4533], [1.57555, 7.87775, 11.02885], [0.0, 9.4533, 0.0], [1.57555, 11.02885, 1.57555], [0.0, 9.4533, 3.1511], [1.57555, 11.02885, 4.72665], [0.0, 9.4533, 6.3022], [1.57555, 11.02885, 7.87775], [0.0, 9.4533, 9.4533], [1.57555, 11.02885, 11.02885], [3.1511, 0.0, 0.0], [4.72665, 1.57555, 1.57555], [3.1511, 0.0, 3.1511], [4.72665, 1.57555, 4.72665], [3.1511, 0.0, 6.3022], [4.72665, 1.57555, 7.87775], [3.1511, 0.0, 9.4533], [4.72665, 1.57555, 11.02885], [3.1511, 3.1511, 0.0], [4.72665, 4.72665, 1.57555], [3.1511, 3.1511, 3.1511], [4.72665, 4.72665, 4.72665], [3.1511, 3.1511, 6.3022], [4.72665, 4.72665, 7.87775], [3.1511, 3.1511, 9.4533], [4.72665, 4.72665, 11.02885], [3.1511, 6.3022, 0.0], [4.72665, 7.87775, 1.57555], [3.1511, 6.3022, 3.1511], [4.72665, 7.87775, 4.72665], [3.1511, 6.3022, 6.3022], [4.72665, 7.87775, 7.87775], [3.1511, 6.3022, 9.4533], [4.72665, 7.87775, 11.02885], [3.1511, 9.4533, 0.0], [4.72665, 11.02885, 1.57555], [3.1511, 9.4533, 3.1511], [4.72665, 11.02885, 4.72665], [3.1511, 9.4533, 6.3022], [4.72665, 11.02885, 7.87775], [3.1511, 9.4533, 9.4533], [4.72665, 11.02885, 11.02885], [6.3022, 0.0, 0.0], [7.87775, 1.57555, 1.57555], [6.3022, 0.0, 3.1511], [7.87775, 1.57555, 4.72665], [6.3022, 0.0, 6.3022], [7.87775, 1.57555, 7.87775], [6.3022, 0.0, 9.4533], [7.87775, 1.57555, 11.02885], [6.3022, 3.1511, 0.0], [7.87775, 4.72665, 1.57555], [6.3022, 3.1511, 3.1511], [7.87775, 4.72665, 4.72665], [6.3022, 3.1511, 6.3022], [7.87775, 4.72665, 7.87775], [6.3022, 3.1511, 9.4533], [7.87775, 4.72665, 11.02885], [6.3022, 6.3022, 0.0], [7.87775, 7.87775, 1.57555], [6.3022, 6.3022, 3.1511], [7.87775, 7.87775, 4.72665], [6.3022, 6.3022, 6.3022], [7.87775, 7.87775, 7.87775], [6.3022, 6.3022, 9.4533], [7.87775, 7.87775, 11.02885], [6.3022, 9.4533, 0.0], [7.87775, 11.02885, 1.57555], [6.3022, 9.4533, 3.1511], [7.87775, 11.02885, 4.72665], [6.3022, 9.4533, 6.3022], [7.87775, 11.02885, 7.87775], [6.3022, 9.4533, 9.4533], [7.87775, 11.02885, 11.02885], [9.4533, 0.0, 0.0], [11.02885, 1.57555, 1.57555], [9.4533, 0.0, 3.1511], [11.02885, 1.57555, 4.72665], [9.4533, 0.0, 6.3022], [11.02885, 1.57555, 7.87775], [9.4533, 0.0, 9.4533], [11.02885, 1.57555, 11.02885], [9.4533, 3.1511, 0.0], [11.02885, 4.72665, 1.57555], [9.4533, 3.1511, 3.1511], [11.02885, 4.72665, 4.72665], [9.4533, 3.1511, 6.3022], [11.02885, 4.72665, 7.87775], [9.4533, 3.1511, 9.4533], [11.02885, 4.72665, 11.02885], [9.4533, 6.3022, 0.0], [11.02885, 7.87775, 1.57555], [9.4533, 6.3022, 3.1511], [11.02885, 7.87775, 4.72665], [9.4533, 6.3022, 6.3022], [11.02885, 7.87775, 7.87775], [9.4533, 6.3022, 9.4533], [11.02885, 7.87775, 11.02885], [9.4533, 9.4533, 0.0], [11.02885, 11.02885, 1.57555], [9.4533, 9.4533, 3.1511], [11.02885, 11.02885, 4.72665], [9.4533, 9.4533, 6.3022], [11.02885, 11.02885, 7.87775], [9.4533, 9.4533, 9.4533], [11.02885, 11.02885, 11.02885]]}}, {"cell": "grain with one N", "site": "interstitial, 6 neighbours at 1.93–2.19 Å and the next at 3.54", "energy_from_the_grain_eV": 0.0, "k_mesh": [6, 6, 6], "energy_eV": -636236.3376006028, "stress_GPa": [[-2.0662, 0.0, -0.0], [0.0, -0.4501, -0.0], [-0.0, -0.0, -0.4501]], "total_site_moment_bohr_magnetons": 0.0, "start_made_by": "relaxation in the learned potential PET-OMat", "start_angstrom": {"symbols": ["Mo", "Mo", "Mo", "Mo", "Mo", "Mo", "Mo", "Mo", "Mo", "Mo", "Mo", "Mo", "Mo", "Mo", "Mo", "Mo", "Mo", "Mo", "Mo", "Mo", "Mo", "Mo", "Mo", "Mo", "Mo", "Mo", "Mo", "Mo", "Mo", "Mo", "Mo", "Mo", "Mo", "Mo", "Mo", "Mo", "Mo", "Mo", "Mo", "Mo", "Mo", "Mo", "Mo", "Mo", "Mo", "Mo", "Mo", "Mo", "Mo", "Mo", "Mo", "Mo", "Mo", "Mo", "Mo", "Mo", "Mo", "Mo", "Mo", "Mo", "Mo", "Mo", "Mo", "Mo", "Mo", "Mo", "Mo", "Mo", "Mo", "Mo", "Mo", "Mo", "Mo", "Mo", "Mo", "Mo", "Mo", "Mo", "Mo", "Mo", "Mo", "Mo", "Mo", "Mo", "Mo", "Mo", "Mo", "Mo", "Mo", "Mo", "Mo", "Mo", "Mo", "Mo", "Mo", "Mo", "Mo", "Mo", "Mo", "Mo", "Mo", "Mo", "Mo", "Mo", "Mo", "Mo", "Mo", "Mo", "Mo", "Mo", "Mo", "Mo", "Mo", "Mo", "Mo", "Mo", "Mo", "Mo", "Mo", "Mo", "Mo", "Mo", "Mo", "Mo", "Mo", "Mo", "Mo", "Mo", "N"], "cell": [[12.6044, 0.0, 0.0], [0.0, 12.6044, 0.0], [0.0, 0.0, 12.6044]], "positions": [[-0.345473, 0.001288, 0.004482], [1.576195, 1.547274, 1.550468], [-0.014927, 0.001288, 3.15882], [1.576195, 1.572659, 4.719433], [0.004363, 0.001288, 6.306682], [1.576195, 1.572659, 7.89393], [-0.014927, 0.001288, 9.454543], [1.576195, 1.547274, 11.062895], [-0.014927, 3.155626, 0.004482], [1.576195, 4.716239, 1.575852], [0.003044, 3.153874, 3.157068], [1.576195, 4.726388, 4.729582], [0.003354, 3.151261, 6.306682], [1.576195, 4.726388, 7.883781], [0.003044, 3.153874, 9.456295], [1.576195, 4.716239, 11.037511], [0.004363, 6.303488, 0.004482], [1.576195, 7.890737, 1.575852], [0.003354, 6.303488, 3.154454], [1.576195, 7.880587, 4.729582], [0.003476, 6.303488, 6.306682], [1.576195, 7.880587, 7.883781], [0.003354, 6.303488, 9.458909], [1.576195, 7.890737, 11.037511], [-0.014927, 9.451349, 0.004482], [1.576195, 11.059701, 1.550468], [0.003044, 9.453102, 3.157068], [1.576195, 11.034317, 4.719433], [0.003354, 9.455715, 6.306682], [1.576195, 11.034317, 7.89393], [0.003044, 9.453102, 9.456295], [1.576195, 11.059701, 11.062895], [3.497864, 0.001288, 0.004482], [4.774125, 1.602973, 1.606167], [3.167318, 0.001288, 3.15882], [4.726729, 1.579446, 4.736603], [3.148027, 0.001288, 6.306682], [4.726729, 1.579446, 7.876761], [3.167318, 0.001288, 9.454543], [4.774125, 1.602973, 11.007197], [3.167318, 3.155626, 0.004482], [4.726729, 4.733409, 1.58264], [3.149347, 3.153874, 3.157068], [4.725081, 4.730259, 4.733452], [3.149036, 3.151261, 6.306682], [4.725081, 4.730259, 7.879911], [3.149347, 3.153874, 9.456295], [4.726729, 4.733409, 11.030723], [3.148027, 6.303488, 0.004482], [4.726729, 7.873567, 1.58264], [3.149036, 6.303488, 3.154454], [4.725081, 7.876717, 4.733452], [3.148915, 6.303488, 6.306682], [4.725081, 7.876717, 7.879911], [3.149036, 6.303488, 9.458909], [4.726729, 7.873567, 11.030723], [3.167318, 9.451349, 0.004482], [4.774125, 11.004003, 1.606167], [3.149347, 9.453102, 3.157068], [4.726729, 11.027529, 4.736603], [3.149036, 9.455715, 6.306682], [4.726729, 11.027529, 7.876761], [3.149347, 9.453102, 9.456295], [4.774125, 11.004003, 11.007197], [6.382437, 0.001288, 0.004482], [7.878395, 1.589207, 1.592401], [6.314319, 0.001288, 3.16668], [7.878395, 1.580382, 4.738583], [6.302069, 0.001288, 6.306682], [7.878395, 1.580382, 7.87478], [6.314319, 0.001288, 9.446683], [7.878395, 1.589207, 11.020962], [6.314319, 3.163486, 0.004482], [7.878395, 4.73539, 1.583575], [6.305546, 3.163991, 3.167184], [7.878395, 4.729501, 4.732695], [6.300345, 3.153074, 6.306682], [7.878395, 4.729501, 7.880668], [6.305546, 3.163991, 9.446179], [7.878395, 4.73539, 11.029788], [6.302069, 6.303488, 0.004482], [7.878395, 7.871586, 1.583575], [6.300345, 6.303488, 3.156268], [7.878395, 7.877474, 4.732695], [6.299166, 6.303488, 6.306682], [7.878395, 7.877474, 7.880668], [6.300345, 6.303488, 9.457095], [7.878395, 7.871586, 11.029788], [6.314319, 9.44349, 0.004482], [7.878395, 11.017768, 1.592401], [6.305546, 9.442985, 3.167184], [7.878395, 11.026594, 4.738583], [6.300345, 9.453901, 6.306682], [7.878395, 11.026594, 7.87478], [6.305546, 9.442985, 9.446179], [7.878395, 11.017768, 11.020962], [9.374354, 0.001288, 0.004482], [10.982665, 1.602973, 1.606167], [9.442471, 0.001288, 3.16668], [11.030062, 1.579446, 4.736603], [9.454722, 0.001288, 6.306682], [11.030062, 1.579446, 7.876761], [9.442471, 0.001288, 9.446683], [10.982665, 1.602973, 11.007197], [9.442471, 3.163486, 0.004482], [11.030062, 4.733409, 1.58264], [9.451244, 3.163991, 3.167184], [11.031709, 4.730259, 4.733452], [9.456445, 3.153074, 6.306682], [11.031709, 4.730259, 7.879911], [9.451244, 3.163991, 9.446179], [11.030062, 4.733409, 11.030723], [9.454722, 6.303488, 0.004482], [11.030062, 7.873567, 1.58264], [9.456445, 6.303488, 3.156268], [11.031709, 7.876717, 4.733452], [9.457625, 6.303488, 6.306682], [11.031709, 7.876717, 7.879911], [9.456445, 6.303488, 9.457095], [11.030062, 7.873567, 11.030723], [9.442471, 9.44349, 0.004482], [10.982665, 11.004003, 1.606167], [9.451244, 9.442985, 3.167184], [11.030062, 11.027529, 4.736603], [9.456445, 9.453901, 6.306682], [11.030062, 11.027529, 7.876761], [9.451244, 9.442985, 9.446179], [10.982665, 11.004003, 11.007197], [1.576195, 0.001288, 0.004482]]}, "relaxed_by_dft_angstrom": {"symbols": ["Mo", "Mo", "Mo", "Mo", "Mo", "Mo", "Mo", "Mo", "Mo", "Mo", "Mo", "Mo", "Mo", "Mo", "Mo", "Mo", "Mo", "Mo", "Mo", "Mo", "Mo", "Mo", "Mo", "Mo", "Mo", "Mo", "Mo", "Mo", "Mo", "Mo", "Mo", "Mo", "Mo", "Mo", "Mo", "Mo", "Mo", "Mo", "Mo", "Mo", "Mo", "Mo", "Mo", "Mo", "Mo", "Mo", "Mo", "Mo", "Mo", "Mo", "Mo", "Mo", "Mo", "Mo", "Mo", "Mo", "Mo", "Mo", "Mo", "Mo", "Mo", "Mo", "Mo", "Mo", "Mo", "Mo", "Mo", "Mo", "Mo", "Mo", "Mo", "Mo", "Mo", "Mo", "Mo", "Mo", "Mo", "Mo", "Mo", "Mo", "Mo", "Mo", "Mo", "Mo", "Mo", "Mo", "Mo", "Mo", "Mo", "Mo", "Mo", "Mo", "Mo", "Mo", "Mo", "Mo", "Mo", "Mo", "Mo", "Mo", "Mo", "Mo", "Mo", "Mo", "Mo", "Mo", "Mo", "Mo", "Mo", "Mo", "Mo", "Mo", "Mo", "Mo", "Mo", "Mo", "Mo", "Mo", "Mo", "Mo", "Mo", "Mo", "Mo", "Mo", "Mo", "Mo", "Mo", "Mo", "N"], "cell": [[12.6044, 0.0, 0.0], [0.0, 12.6044, 0.0], [0.0, 0.0, 12.6044]], "positions": [[-0.352304, 0.001288, 0.004482], [1.576195, 1.546507, 1.549701], [-0.022808, 0.001288, 3.166275], [1.576195, 1.574204, 4.720859], [0.004226, 0.001288, 6.306682], [1.576195, 1.574204, 7.892504], [-0.022808, 0.001288, 9.447088], [1.576195, 1.546507, 11.063663], [-0.022808, 3.163081, 0.004482], [1.576195, 4.717665, 1.577398], [0.007466, 3.151582, 3.154776], [1.576195, 4.72667, 4.729864], [0.003374, 3.153079, 6.306682], [1.576195, 4.72667, 7.883499], [0.007466, 3.151582, 9.458588], [1.576195, 4.717665, 11.035966], [0.004226, 6.303488, 0.004482], [1.576195, 7.889311, 1.577398], [0.003374, 6.303488, 3.156273], [1.576195, 7.880306, 4.729864], [0.003371, 6.303488, 6.306682], [1.576195, 7.880306, 7.883499], [0.003374, 6.303488, 9.457091], [1.576195, 7.889311, 11.035966], [-0.022808, 9.443894, 0.004482], [1.576195, 11.060469, 1.549701], [0.007466, 9.455394, 3.154776], [1.576195, 11.032772, 4.720859], [0.003374, 9.453897, 6.306682], [1.576195, 11.032772, 7.892504], [0.007466, 9.455394, 9.458588], [1.576195, 11.060469, 11.063663], [3.504694, 0.001288, 0.004482], [4.7675, 1.602658, 1.605852], [3.175198, 0.001288, 3.166275], [4.727698, 1.579306, 4.738229], [3.148164, 0.001288, 6.306682], [4.727698, 1.579306, 7.875134], [3.175198, 0.001288, 9.447088], [4.7675, 1.602658, 11.007511], [3.175198, 3.163081, 0.004482], [4.727698, 4.735035, 1.5825], [3.144925, 3.151582, 3.154776], [4.72653, 4.729201, 4.732395], [3.149016, 3.153079, 6.306682], [4.72653, 4.729201, 7.880969], [3.144925, 3.151582, 9.458588], [4.727698, 4.735035, 11.030863], [3.148164, 6.303488, 0.004482], [4.727698, 7.87194, 1.5825], [3.149016, 6.303488, 3.156273], [4.72653, 7.877775, 4.732395], [3.14902, 6.303488, 6.306682], [4.72653, 7.877775, 7.880969], [3.149016, 6.303488, 9.457091], [4.727698, 7.87194, 11.030863], [3.175198, 9.443894, 0.004482], [4.7675, 11.004317, 1.605852], [3.144925, 9.455394, 3.154776], [4.727698, 11.027669, 4.738229], [3.149016, 9.453897, 6.306682], [4.727698, 11.027669, 7.875134], [3.144925, 9.455394, 9.458588], [4.7675, 11.004317, 11.007511], [6.383097, 0.001288, 0.004482], [7.878395, 1.588105, 1.591299], [6.315455, 0.001288, 3.166619], [7.878395, 1.580998, 4.738024], [6.301932, 0.001288, 6.306682], [7.878395, 1.580998, 7.875339], [6.315455, 0.001288, 9.446745], [7.878395, 1.588105, 11.022065], [6.315455, 3.163425, 0.004482], [7.878395, 4.73483, 1.584192], [6.304192, 3.164249, 3.167443], [7.878395, 4.728672, 4.731866], [6.300325, 3.154513, 6.306682], [7.878395, 4.728672, 7.881497], [6.304192, 3.164249, 9.44592], [7.878395, 4.73483, 11.029172], [6.301932, 6.303488, 0.004482], [7.878395, 7.872146, 1.584192], [6.300325, 6.303488, 3.157707], [7.878395, 7.878303, 4.731866], [6.296796, 6.303488, 6.306682], [7.878395, 7.878303, 7.881497], [6.300325, 6.303488, 9.455657], [7.878395, 7.872146, 11.029172], [6.315455, 9.443551, 0.004482], [7.878395, 11.018871, 1.591299], [6.304192, 9.442727, 3.167443], [7.878395, 11.025978, 4.738024], [6.300325, 9.452463, 6.306682], [7.878395, 11.025978, 7.875339], [6.304192, 9.442727, 9.44592], [7.878395, 11.018871, 11.022065], [9.373693, 0.001288, 0.004482], [10.98929, 1.602658, 1.605852], [9.441335, 0.001288, 3.166619], [11.029092, 1.579306, 4.738229], [9.454858, 0.001288, 6.306682], [11.029092, 1.579306, 7.875134], [9.441335, 0.001288, 9.446745], [10.98929, 1.602658, 11.007511], [9.441335, 3.163425, 0.004482], [11.029092, 4.735035, 1.5825], [9.452598, 3.164249, 3.167443], [11.03026, 4.729201, 4.732395], [9.456465, 3.154513, 6.306682], [11.03026, 4.729201, 7.880969], [9.452598, 3.164249, 9.44592], [11.029092, 4.735035, 11.030863], [9.454858, 6.303488, 0.004482], [11.029092, 7.87194, 1.5825], [9.456465, 6.303488, 3.157707], [11.03026, 7.877775, 4.732395], [9.459995, 6.303488, 6.306682], [11.03026, 7.877775, 7.880969], [9.456465, 6.303488, 9.455657], [11.029092, 7.87194, 11.030863], [9.441335, 9.443551, 0.004482], [10.98929, 11.004317, 1.605852], [9.452598, 9.442727, 3.167443], [11.029092, 11.027669, 4.738229], [9.456465, 9.452463, 6.306682], [11.029092, 11.027669, 7.875134], [9.452598, 9.442727, 9.44592], [10.98929, 11.004317, 11.007511], [1.576195, 0.001288, 0.004482]]}}, {"cell": "clean Σ3(111) tilt boundary", "k_mesh": [5, 5, 2], "energy_eV": -476871.49597638065, "stress_GPa": [[2.1327, -0.0106, -0.0031], [-0.0106, 2.119, -0.0477], [-0.0031, -0.0477, 0.9486]], "total_site_moment_bohr_magnetons": 0.0, "start_made_by": "relaxation in the learned potential PET-OMat", "start_angstrom": {"symbols": ["Mo", "Mo", "Mo", "Mo", "Mo", "Mo", "Mo", "Mo", "Mo", "Mo", "Mo", "Mo", "Mo", "Mo", "Mo", "Mo", "Mo", "Mo", "Mo", "Mo", "Mo", "Mo", "Mo", "Mo", "Mo", "Mo", "Mo", "Mo", "Mo", "Mo", "Mo", "Mo", "Mo", "Mo", "Mo", "Mo", "Mo", "Mo", "Mo", "Mo", "Mo", "Mo", "Mo", "Mo", "Mo", "Mo", "Mo", "Mo", "Mo", "Mo", "Mo", "Mo", "Mo", "Mo", "Mo", "Mo", "Mo", "Mo", "Mo", "Mo", "Mo", "Mo", "Mo", "Mo", "Mo", "Mo", "Mo", "Mo", "Mo", "Mo", "Mo", "Mo", "Mo", "Mo", "Mo", "Mo", "Mo", "Mo", "Mo", "Mo", "Mo", "Mo", "Mo", "Mo", "Mo", "Mo", "Mo", "Mo", "Mo", "Mo", "Mo", "Mo", "Mo", "Mo", "Mo", "Mo"], "cell": [[8.912657, 0.0, 0.0], [4.456328, 7.718587, 0.0], [-1.931076, 0.771859, 22.430559]], "positions": [[-0.902626, 1.562331, 17.290466], [1.399694, 2.72393, 18.512611], [3.628939, 4.012371, 19.229863], [-0.82497, 1.433999, 20.139424], [1.400977, 2.724007, 21.103054], [3.631038, 4.007791, 21.969558], [1.105023, 0.664023, 0.485486], [3.335085, 1.947806, 1.35199], [5.561031, 3.237814, 2.315621], [1.107122, 0.659443, 3.225182], [3.336367, 1.947883, 3.942433], [5.638687, 3.109482, 5.164578], [1.254547, 2.976905, 16.066221], [5.712955, 8.122096, 15.34456], [3.481143, 1.694458, 14.435229], [1.254851, 2.977047, 13.47698], [5.709964, 8.125701, 12.613772], [3.482292, 1.692371, 11.679407], [1.25377, 2.979443, 10.775637], [1.254262, 0.405406, 9.841272], [3.48121, 1.694767, 8.978065], [1.254918, 2.977355, 8.019815], [1.25127, 0.409011, 7.110484], [3.481514, 1.694908, 6.388823], [1.325538, 5.421625, 17.290466], [3.627858, 6.583223, 18.512611], [5.857103, 7.871664, 19.229863], [1.403195, 5.293293, 20.139424], [3.629141, 6.5833, 21.103054], [5.859202, 7.867084, 21.969558], [3.333187, 4.523316, 0.485486], [5.563249, 5.8071, 1.35199], [7.789195, 7.097108, 2.315621], [3.335286, 4.518736, 3.225182], [5.564531, 5.807177, 3.942433], [7.866851, 6.968776, 5.164578], [3.482712, 6.836199, 16.066221], [3.484791, 4.262803, 15.34456], [5.709307, 5.553752, 14.435229], [3.483015, 6.83634, 13.47698], [3.4818, 4.266408, 12.613772], [5.710456, 5.551664, 11.679407], [3.481934, 6.838736, 10.775637], [3.482426, 4.264699, 9.841272], [5.709375, 5.55406, 8.978065], [3.483082, 6.836649, 8.019815], [3.479435, 4.268304, 7.110484], [5.709678, 5.554202, 6.388823], [3.553702, 1.562331, 17.290466], [5.856023, 2.72393, 18.512611], [8.085267, 4.012371, 19.229863], [3.631359, 1.433999, 20.139424], [5.857305, 2.724007, 21.103054], [8.087367, 4.007791, 21.969558], [5.561351, 0.664023, 0.485486], [7.791413, 1.947806, 1.35199], [10.017359, 3.237814, 2.315621], [5.56345, 0.659443, 3.225182], [7.792695, 1.947883, 3.942433], [10.095016, 3.109482, 5.164578], [5.710876, 2.976905, 16.066221], [10.169283, 8.122096, 15.34456], [7.937472, 1.694458, 14.435229], [5.711179, 2.977047, 13.47698], [10.166292, 8.125701, 12.613772], [7.93862, 1.692371, 11.679407], [5.710098, 2.979443, 10.775637], [5.71059, 0.405406, 9.841272], [7.937539, 1.694767, 8.978065], [5.711246, 2.977355, 8.019815], [5.707599, 0.409011, 7.110484], [7.937842, 1.694908, 6.388823], [5.781867, 5.421625, 17.290466], [8.084187, 6.583223, 18.512611], [10.313432, 7.871664, 19.229863], [5.859523, 5.293293, 20.139424], [8.085469, 6.5833, 21.103054], [10.315531, 7.867084, 21.969558], [7.789516, 4.523316, 0.485486], [10.019577, 5.8071, 1.35199], [12.245523, 7.097108, 2.315621], [7.791615, 4.518736, 3.225182], [10.020859, 5.807177, 3.942433], [12.32318, 6.968776, 5.164578], [7.93904, 6.836199, 16.066221], [7.941119, 4.262803, 15.34456], [10.165636, 5.553752, 14.435229], [7.939343, 6.83634, 13.47698], [7.938128, 4.266408, 12.613772], [10.166784, 5.551664, 11.679407], [7.938262, 6.838736, 10.775637], [7.938754, 4.264699, 9.841272], [10.165703, 5.55406, 8.978065], [7.93941, 6.836649, 8.019815], [7.935763, 4.268304, 7.110484], [10.166006, 5.554202, 6.388823]]}, "relaxed_by_dft_angstrom": {"symbols": ["Mo", "Mo", "Mo", "Mo", "Mo", "Mo", "Mo", "Mo", "Mo", "Mo", "Mo", "Mo", "Mo", "Mo", "Mo", "Mo", "Mo", "Mo", "Mo", "Mo", "Mo", "Mo", "Mo", "Mo", "Mo", "Mo", "Mo", "Mo", "Mo", "Mo", "Mo", "Mo", "Mo", "Mo", "Mo", "Mo", "Mo", "Mo", "Mo", "Mo", "Mo", "Mo", "Mo", "Mo", "Mo", "Mo", "Mo", "Mo", "Mo", "Mo", "Mo", "Mo", "Mo", "Mo", "Mo", "Mo", "Mo", "Mo", "Mo", "Mo", "Mo", "Mo", "Mo", "Mo", "Mo", "Mo", "Mo", "Mo", "Mo", "Mo", "Mo", "Mo", "Mo", "Mo", "Mo", "Mo", "Mo", "Mo", "Mo", "Mo", "Mo", "Mo", "Mo", "Mo", "Mo", "Mo", "Mo", "Mo", "Mo", "Mo", "Mo", "Mo", "Mo", "Mo", "Mo", "Mo"], "cell": [[8.912657, 0.0, 0.0], [4.456328, 7.718587, 0.0], [-1.931076, 0.771859, 22.430559]], "positions": [[-0.900266, 1.562659, 17.299248], [1.403379, 2.722577, 18.505559], [3.626514, 4.017454, 19.21225], [-0.82319, 1.432791, 20.157596], [1.39836, 2.728034, 21.085466], [3.630454, 4.008203, 21.99138], [1.105607, 0.66361, 0.463664], [3.337702, 1.943779, 1.369579], [5.559251, 3.239023, 2.297448], [1.109548, 0.654359, 3.242795], [3.332682, 1.949237, 3.949485], [5.636327, 3.109155, 5.155797], [1.253321, 2.978602, 16.075356], [5.714002, 8.118224, 15.353528], [3.479322, 1.69687, 14.428457], [1.25583, 2.973703, 13.498294], [5.709014, 8.126909, 12.601157], [3.481327, 1.693572, 11.690782], [1.254734, 2.978241, 10.764262], [1.255211, 0.404198, 9.853887], [3.480231, 1.69811, 8.95675], [1.256739, 2.974943, 8.026587], [1.250223, 0.412883, 7.101516], [3.48274, 1.693211, 6.379689], [1.327898, 5.421952, 17.299248], [3.631543, 6.58187, 18.505559], [5.854678, 7.876748, 19.21225], [1.404974, 5.292084, 20.157596], [3.626524, 6.587328, 21.085466], [5.858618, 7.867497, 21.99138], [3.333771, 4.522904, 0.463664], [5.565866, 5.803073, 1.369579], [7.787415, 7.098316, 2.297448], [3.337712, 4.513653, 3.242795], [5.560846, 5.80853, 3.949485], [7.864491, 6.968448, 5.155797], [3.481485, 6.837896, 16.075356], [3.485838, 4.258931, 15.353528], [5.707486, 5.556164, 14.428457], [3.483994, 6.832996, 13.498294], [3.48085, 4.267615, 12.601157], [5.709491, 5.552866, 11.690782], [3.482898, 6.837535, 10.764262], [3.483375, 4.263492, 9.853887], [5.708395, 5.557404, 8.95675], [3.484903, 6.834237, 8.026587], [3.478387, 4.272176, 7.101516], [5.710904, 5.552505, 6.379689], [3.556062, 1.562659, 17.299248], [5.859707, 2.722577, 18.505559], [8.082842, 4.017454, 19.21225], [3.633139, 1.432791, 20.157596], [5.854688, 2.728034, 21.085466], [8.086783, 4.008203, 21.99138], [5.561936, 0.66361, 0.463664], [7.79403, 1.943779, 1.369579], [10.01558, 3.239023, 2.297448], [5.565876, 0.654359, 3.242795], [7.789011, 1.949237, 3.949485], [10.092656, 3.109155, 5.155797], [5.70965, 2.978602, 16.075356], [10.17033, 8.118224, 15.353528], [7.935651, 1.69687, 14.428457], [5.712159, 2.973703, 13.498294], [10.165342, 8.126909, 12.601157], [7.937656, 1.693572, 11.690782], [5.711063, 2.978241, 10.764262], [5.71154, 0.404198, 9.853887], [7.936559, 1.69811, 8.95675], [5.713068, 2.974943, 8.026587], [5.706552, 0.412883, 7.101516], [7.939069, 1.693211, 6.379689], [5.784226, 5.421952, 17.299248], [8.087871, 6.58187, 18.505559], [10.311006, 7.876748, 19.21225], [5.861303, 5.292084, 20.157596], [8.082852, 6.587328, 21.085466], [10.314947, 7.867497, 21.99138], [7.7901, 4.522904, 0.463664], [10.022194, 5.803073, 1.369579], [12.243744, 7.098316, 2.297448], [7.79404, 4.513653, 3.242795], [10.017175, 5.80853, 3.949485], [12.32082, 6.968448, 5.155797], [7.937814, 6.837896, 16.075356], [7.942166, 4.258931, 15.353528], [10.163815, 5.556164, 14.428457], [7.940323, 6.832996, 13.498294], [7.937178, 4.267615, 12.601157], [10.16582, 5.552866, 11.690782], [7.939227, 6.837535, 10.764262], [7.939704, 4.263492, 9.853887], [10.164723, 5.557404, 8.95675], [7.941232, 6.834237, 8.026587], [7.934716, 4.272176, 7.101516], [10.167233, 5.552505, 6.379689]]}}, {"cell": "Σ3(111) tilt boundary with one N", "site": "interstitial, 6 neighbours at 2.11–2.17 Å and the next at 3.42", "energy_from_the_grain_eV": -2.42, "k_mesh": [5, 5, 2], "energy_eV": -477258.12431515293, "stress_GPa": [[1.7221, 0.0071, 0.319], [0.0071, 1.2973, -0.524], [0.319, -0.524, 0.3574]], "total_site_moment_bohr_magnetons": 0.0, "start_made_by": "relaxation in the learned potential PET-OMat", "start_angstrom": {"symbols": ["Mo", "Mo", "Mo", "Mo", "Mo", "Mo", "Mo", "Mo", "Mo", "Mo", "Mo", "Mo", "Mo", "Mo", "Mo", "Mo", "Mo", "Mo", "Mo", "Mo", "Mo", "Mo", "Mo", "Mo", "Mo", "Mo", "Mo", "Mo", "Mo", "Mo", "Mo", "Mo", "Mo", "Mo", "Mo", "Mo", "Mo", "Mo", "Mo", "Mo", "Mo", "Mo", "Mo", "Mo", "Mo", "Mo", "Mo", "Mo", "Mo", "Mo", "Mo", "Mo", "Mo", "Mo", "Mo", "Mo", "Mo", "Mo", "Mo", "Mo", "Mo", "Mo", "Mo", "Mo", "Mo", "Mo", "Mo", "Mo", "Mo", "Mo", "Mo", "Mo", "Mo", "Mo", "Mo", "Mo", "Mo", "Mo", "Mo", "Mo", "Mo", "Mo", "Mo", "Mo", "Mo", "Mo", "Mo", "Mo", "Mo", "Mo", "Mo", "Mo", "Mo", "Mo", "Mo", "Mo", "N"], "cell": [[8.912657, 0.0, 0.0], [4.456328, 7.718587, 0.0], [-1.931076, 0.771859, 22.430559]], "positions": [[-0.98297, 1.474699, 17.298813], [1.365102, 2.769852, 18.516172], [3.571115, 4.101342, 19.241662], [-0.871484, 1.509788, 20.173606], [1.358303, 2.796805, 21.099662], [3.588549, 4.081285, 22.011269], [1.069503, 0.732976, 0.479724], [3.302574, 2.011863, 1.383373], [5.52692, 3.304086, 2.313848], [1.080019, 0.71316, 3.258549], [3.304193, 2.008147, 3.963264], [5.630923, 3.119509, 5.162123], [1.286753, 2.89489, 16.076536], [5.75035, 8.053492, 15.352905], [3.517405, 1.626573, 14.425872], [1.288361, 2.911142, 13.494184], [5.742068, 8.073191, 12.595549], [3.510187, 1.637073, 11.686725], [1.282188, 2.926676, 10.759707], [1.280694, 0.354868, 9.851354], [3.5034, 1.65222, 8.956629], [1.278457, 2.932146, 8.026253], [1.26862, 0.376377, 7.0976], [3.500748, 1.658141, 6.380099], [1.327536, 5.371417, 17.300868], [3.592378, 6.62919, 18.519056], [5.81125, 7.946132, 19.226166], [1.361773, 5.362518, 20.176163], [3.569597, 6.669393, 21.094087], [5.819017, 7.947538, 22.007844], [3.296858, 4.59179, 0.480557], [5.533667, 5.86897, 1.383089], [7.754424, 7.162133, 2.311805], [3.307828, 4.573733, 3.259328], [5.530963, 5.868862, 3.962974], [7.85958, 6.979544, 5.162295], [3.542251, 6.722093, 16.063557], [3.520566, 4.189102, 15.339702], [5.744188, 5.50395, 14.402456], [3.503983, 6.776663, 13.496246], [3.511779, 4.205017, 12.593779], [5.739111, 5.500007, 11.687626], [3.513161, 6.783448, 10.759527], [3.509321, 4.214786, 9.850243], [5.731619, 5.513035, 8.95366], [3.505451, 6.792042, 8.02646], [3.496192, 4.235006, 7.097829], [5.729437, 5.517175, 6.380322], [3.634954, 1.473939, 17.310184], [5.812839, 2.926606, 18.58268], [8.051666, 4.094357, 19.238025], [3.59369, 1.50796, 20.180967], [5.814331, 2.79919, 21.120994], [8.050494, 4.080368, 22.010143], [5.524123, 0.732688, 0.480621], [7.759243, 2.013985, 1.388618], [9.982001, 3.304285, 2.313559], [5.535573, 0.713318, 3.258867], [7.760928, 2.006474, 3.963583], [10.08845, 3.119352, 5.162186], [5.75185, 2.997315, 16.041405], [10.212813, 8.029471, 15.413507], [7.97139, 1.625766, 14.418322], [5.744697, 2.904889, 13.483493], [10.19634, 8.064961, 12.579992], [7.967778, 1.636818, 11.685759], [5.738613, 2.928755, 10.756585], [5.736968, 0.355606, 9.853595], [7.960051, 1.652081, 8.95629], [5.734474, 2.931009, 8.026984], [5.724287, 0.376106, 7.094094], [7.957465, 1.658149, 6.381033], [5.781216, 5.448531, 17.302966], [8.035389, 6.620682, 18.521782], [10.260485, 7.957047, 19.149115], [5.817574, 5.397466, 20.198487], [8.058935, 6.667155, 21.095023], [10.276253, 7.93734, 22.019481], [7.753228, 4.597754, 0.478826], [9.984491, 5.86874, 1.383232], [12.210699, 7.16311, 2.308257], [7.764205, 4.573696, 3.26448], [9.990707, 5.869082, 3.963011], [12.316625, 6.978974, 5.164722], [7.957652, 6.729681, 16.067757], [7.977973, 4.195839, 15.337199], [10.199945, 5.482237, 14.417896], [7.985897, 6.778462, 13.497319], [7.970095, 4.206435, 12.592637], [10.195193, 5.496656, 11.683721], [7.964048, 6.783609, 10.759256], [7.964562, 4.214894, 9.850007], [10.188092, 5.513078, 8.955425], [7.96386, 6.792306, 8.02649], [7.952963, 4.235097, 7.097509], [10.185112, 5.516809, 6.379635], [5.780904, 1.280295, 17.289035]]}, "relaxed_by_dft_angstrom": {"symbols": ["Mo", "Mo", "Mo", "Mo", "Mo", "Mo", "Mo", "Mo", "Mo", "Mo", "Mo", "Mo", "Mo", "Mo", "Mo", "Mo", "Mo", "Mo", "Mo", "Mo", "Mo", "Mo", "Mo", "Mo", "Mo", "Mo", "Mo", "Mo", "Mo", "Mo", "Mo", "Mo", "Mo", "Mo", "Mo", "Mo", "Mo", "Mo", "Mo", "Mo", "Mo", "Mo", "Mo", "Mo", "Mo", "Mo", "Mo", "Mo", "Mo", "Mo", "Mo", "Mo", "Mo", "Mo", "Mo", "Mo", "Mo", "Mo", "Mo", "Mo", "Mo", "Mo", "Mo", "Mo", "Mo", "Mo", "Mo", "Mo", "Mo", "Mo", "Mo", "Mo", "Mo", "Mo", "Mo", "Mo", "Mo", "Mo", "Mo", "Mo", "Mo", "Mo", "Mo", "Mo", "Mo", "Mo", "Mo", "Mo", "Mo", "Mo", "Mo", "Mo", "Mo", "Mo", "Mo", "Mo", "N"], "cell": [[8.912657, 0.0, 0.0], [4.456328, 7.718587, 0.0], [-1.931076, 0.771859, 22.430559]], "positions": [[-0.976229, 1.485415, 17.297436], [1.355099, 2.777286, 18.513016], [3.566995, 4.099572, 19.246083], [-0.875034, 1.526021, 20.173129], [1.355139, 2.804896, 21.106699], [3.585226, 4.092687, 22.010363], [1.063489, 0.74627, 0.488312], [3.298073, 2.022656, 1.384686], [5.522129, 3.316853, 2.320083], [1.073158, 0.724003, 3.265978], [3.299727, 2.022454, 3.964416], [5.629629, 3.120688, 5.164727], [1.292175, 2.871737, 16.067472], [5.753038, 8.042137, 15.334328], [3.523326, 1.620391, 14.421799], [1.29343, 2.902033, 13.486828], [5.748164, 8.061723, 12.594559], [3.515803, 1.626616, 11.678329], [1.28755, 2.917947, 10.75743], [1.286876, 0.344579, 9.845204], [3.509673, 1.644912, 8.952466], [1.284534, 2.922202, 8.022959], [1.271728, 0.367214, 7.090702], [3.503606, 1.647445, 6.376497], [1.324246, 5.389228, 17.304174], [3.588737, 6.63287, 18.522009], [5.80698, 7.952837, 19.246794], [1.35468, 5.37441, 20.178434], [3.562572, 6.67379, 21.105919], [5.812294, 7.9597, 22.007406], [3.290042, 4.603942, 0.484395], [5.527285, 5.880148, 1.386976], [7.748504, 7.176508, 2.320538], [3.300326, 4.584323, 3.265266], [5.524054, 5.880116, 3.967418], [7.858005, 6.979407, 5.162204], [3.547994, 6.708364, 16.062261], [3.52204, 4.17781, 15.341577], [5.749649, 5.493015, 14.401355], [3.503871, 6.767728, 13.488477], [3.51954, 4.195762, 12.592971], [5.74553, 5.492316, 11.683024], [3.517475, 6.775901, 10.759011], [3.516897, 4.204899, 9.844886], [5.736011, 5.505389, 8.953594], [3.508995, 6.78215, 8.021687], [3.500877, 4.227426, 7.089939], [5.735028, 5.508243, 6.380166], [3.624602, 1.485428, 17.310777], [5.801777, 2.946441, 18.584008], [8.047681, 4.09438, 19.241736], [3.583252, 1.524816, 20.180156], [5.812301, 2.8022, 21.129088], [8.042237, 4.091477, 22.009619], [5.516512, 0.745575, 0.488313], [7.754596, 2.025237, 1.392519], [9.974681, 3.316953, 2.321672], [5.529011, 0.723434, 3.263407], [7.753244, 2.017708, 3.966716], [10.088226, 3.117716, 5.167779], [5.758224, 2.995355, 16.037495], [10.213158, 8.036603, 15.409116], [7.97726, 1.619288, 14.414369], [5.748457, 2.894952, 13.47476], [10.202495, 8.056267, 12.587187], [7.975181, 1.626253, 11.678269], [5.744121, 2.920921, 10.754087], [5.743379, 0.345364, 9.850042], [7.963236, 1.644181, 8.952968], [5.739469, 2.920299, 8.01924], [5.728226, 0.365533, 7.080083], [7.965644, 1.649924, 6.378948], [5.780732, 5.436664, 17.305294], [8.021922, 6.62822, 18.524327], [10.258523, 7.974968, 19.160837], [5.811366, 5.40855, 20.201935], [8.060295, 6.672069, 21.105301], [10.270345, 7.950133, 22.009805], [7.747255, 4.614247, 0.485641], [9.980734, 5.879824, 1.386225], [12.204984, 7.176125, 2.314122], [7.757809, 4.585105, 3.272216], [9.986873, 5.882424, 3.968195], [12.316245, 6.979427, 5.164359], [7.962367, 6.712184, 16.064869], [7.983283, 4.181875, 15.335904], [10.206263, 5.471962, 14.414652], [7.99481, 6.770043, 13.488092], [7.974041, 4.196791, 12.592651], [10.201827, 5.482433, 11.680913], [7.970322, 6.775902, 10.758943], [7.969077, 4.205004, 9.844604], [10.192864, 5.506529, 8.95378], [7.970788, 6.782725, 8.021], [7.955617, 4.226587, 7.09199], [10.189733, 5.503187, 6.379215], [5.781048, 1.278968, 17.294662]]}}, {"cell": "clean Σ5(310) tilt boundary", "k_mesh": [4, 3, 2], "energy_eV": -536478.7036538422, "stress_GPa": [[3.341, 0.0, -0.0], [0.0, 1.9473, -0.0], [-0.0, -0.0, 0.4191]], "total_site_moment_bohr_magnetons": 0.0, "start_made_by": "relaxation in the learned potential PET-OMat", "start_angstrom": {"symbols": ["Mo", "Mo", "Mo", "Mo", "Mo", "Mo", "Mo", "Mo", "Mo", "Mo", "Mo", "Mo", "Mo", "Mo", "Mo", "Mo", "Mo", "Mo", "Mo", "Mo", "Mo", "Mo", "Mo", "Mo", "Mo", "Mo", "Mo", "Mo", "Mo", "Mo", "Mo", "Mo", "Mo", "Mo", "Mo", "Mo", "Mo", "Mo", "Mo", "Mo", "Mo", "Mo", "Mo", "Mo", "Mo", "Mo", "Mo", "Mo", "Mo", "Mo", "Mo", "Mo", "Mo", "Mo", "Mo", "Mo", "Mo", "Mo", "Mo", "Mo", "Mo", "Mo", "Mo", "Mo", "Mo", "Mo", "Mo", "Mo", "Mo", "Mo", "Mo", "Mo", "Mo", "Mo", "Mo", "Mo", "Mo", "Mo", "Mo", "Mo", "Mo", "Mo", "Mo", "Mo", "Mo", "Mo", "Mo", "Mo", "Mo", "Mo", "Mo", "Mo", "Mo", "Mo", "Mo", "Mo", "Mo", "Mo", "Mo", "Mo", "Mo", "Mo", "Mo", "Mo", "Mo", "Mo", "Mo", "Mo"], "cell": [[9.4533, 0.0, 0.0], [0.0, 9.964653, 0.0], [0.0, 0.0, 18.447028]], "positions": [[1.595761, 3.231498, 14.533209], [3.253524, 1.236072, 15.439747], [3.229547, 4.246029, 16.446156], [1.664673, 2.236497, 17.459469], [0.089123, 0.262707, 18.42249], [3.229547, 3.235501, 0.988775], [1.677974, 1.263132, 1.995184], [1.595761, 4.250032, 2.901722], [3.5426, 2.213315, 4.105708], [1.96705, 0.285889, 13.329222], [2.338338, 3.231498, 12.125236], [0.680576, 1.236072, 11.218698], [3.855652, 4.246029, 10.212289], [2.269427, 2.236497, 9.198976], [0.693877, 0.262707, 8.235955], [3.855652, 3.235501, 7.222642], [2.256126, 1.263132, 6.216233], [2.338338, 4.250032, 5.309695], [3.171311, 8.213825, 14.533209], [4.829074, 6.218399, 15.439747], [4.805097, 9.228356, 16.446156], [3.240223, 7.218823, 17.459469], [1.664673, 5.245033, 18.42249], [4.805097, 8.217828, 0.988775], [3.253524, 6.245458, 1.995184], [3.171311, 9.232358, 2.901722], [5.11815, 7.195641, 4.105708], [3.5426, 5.268216, 13.329222], [3.913888, 8.213825, 12.125236], [2.256126, 6.218399, 11.218698], [5.431202, 9.228356, 10.212289], [3.844977, 7.218823, 9.198976], [2.269427, 5.245033, 8.235955], [5.431202, 8.217828, 7.222642], [3.831676, 6.245458, 6.216233], [3.913888, 9.232358, 5.309695], [4.746861, 3.231498, 14.533209], [6.404624, 1.236072, 15.439747], [6.380647, 4.246029, 16.446156], [4.815773, 2.236497, 17.459469], [3.240223, 0.262707, 18.42249], [6.380647, 3.235501, 0.988775], [4.829074, 1.263132, 1.995184], [4.746861, 4.250032, 2.901722], [6.6937, 2.213315, 4.105708], [5.11815, 0.285889, 13.329222], [5.489438, 3.231498, 12.125236], [3.831676, 1.236072, 11.218698], [7.006752, 4.246029, 10.212289], [5.420527, 2.236497, 9.198976], [3.844977, 0.262707, 8.235955], [7.006752, 3.235501, 7.222642], [5.407226, 1.263132, 6.216233], [5.489438, 4.250032, 5.309695], [6.322411, 8.213825, 14.533209], [7.980174, 6.218399, 15.439747], [7.956197, 9.228356, 16.446156], [6.391323, 7.218823, 17.459469], [4.815773, 5.245033, 18.42249], [7.956197, 8.217828, 0.988775], [6.404624, 6.245458, 1.995184], [6.322411, 9.232358, 2.901722], [8.26925, 7.195641, 4.105708], [6.6937, 5.268216, 13.329222], [7.064988, 8.213825, 12.125236], [5.407226, 6.218399, 11.218698], [8.582302, 9.228356, 10.212289], [6.996077, 7.218823, 9.198976], [5.420527, 5.245033, 8.235955], [8.582302, 8.217828, 7.222642], [6.982776, 6.245458, 6.216233], [7.064988, 9.232358, 5.309695], [7.897961, 3.231498, 14.533209], [0.102424, 1.236072, 15.439747], [0.078447, 4.246029, 16.446156], [7.966873, 2.236497, 17.459469], [6.391323, 0.262707, 18.42249], [0.078447, 3.235501, 0.988775], [7.980174, 1.263132, 1.995184], [7.897961, 4.250032, 2.901722], [0.3915, 2.213315, 4.105708], [8.26925, 0.285889, 13.329222], [8.640538, 3.231498, 12.125236], [6.982776, 1.236072, 11.218698], [0.704552, 4.246029, 10.212289], [8.571627, 2.236497, 9.198976], [6.996077, 0.262707, 8.235955], [0.704552, 3.235501, 7.222642], [8.558326, 1.263132, 6.216233], [8.640538, 4.250032, 5.309695], [0.020211, 8.213825, 14.533209], [1.677974, 6.218399, 15.439747], [1.653997, 9.228356, 16.446156], [0.089123, 7.218823, 17.459469], [7.966873, 5.245033, 18.42249], [1.653997, 8.217828, 0.988775], [0.102424, 6.245458, 1.995184], [0.020211, 9.232358, 2.901722], [1.96705, 7.195641, 4.105708], [0.3915, 5.268216, 13.329222], [0.762788, 8.213825, 12.125236], [8.558326, 6.218399, 11.218698], [2.280102, 9.228356, 10.212289], [0.693877, 7.218823, 9.198976], [8.571627, 5.245033, 8.235955], [2.280102, 8.217828, 7.222642], [0.680576, 6.245458, 6.216233], [0.762788, 9.232358, 5.309695]]}, "relaxed_by_dft_angstrom": {"symbols": ["Mo", "Mo", "Mo", "Mo", "Mo", "Mo", "Mo", "Mo", "Mo", "Mo", "Mo", "Mo", "Mo", "Mo", "Mo", "Mo", "Mo", "Mo", "Mo", "Mo", "Mo", "Mo", "Mo", "Mo", "Mo", "Mo", "Mo", "Mo", "Mo", "Mo", "Mo", "Mo", "Mo", "Mo", "Mo", "Mo", "Mo", "Mo", "Mo", "Mo", "Mo", "Mo", "Mo", "Mo", "Mo", "Mo", "Mo", "Mo", "Mo", "Mo", "Mo", "Mo", "Mo", "Mo", "Mo", "Mo", "Mo", "Mo", "Mo", "Mo", "Mo", "Mo", "Mo", "Mo", "Mo", "Mo", "Mo", "Mo", "Mo", "Mo", "Mo", "Mo", "Mo", "Mo", "Mo", "Mo", "Mo", "Mo", "Mo", "Mo", "Mo", "Mo", "Mo", "Mo", "Mo", "Mo", "Mo", "Mo", "Mo", "Mo", "Mo", "Mo", "Mo", "Mo", "Mo", "Mo", "Mo", "Mo", "Mo", "Mo", "Mo", "Mo", "Mo", "Mo", "Mo", "Mo", "Mo", "Mo"], "cell": [[9.4533, 0.0, 0.0], [0.0, 9.964653, 0.0], [0.0, 0.0, 18.447028]], "positions": [[1.545399, 3.231397, 14.525687], [3.215386, 1.236383, 15.444027], [3.210681, 4.246553, 16.451432], [1.638104, 2.239576, 17.453276], [0.062554, 0.259628, 18.428683], [3.210681, 3.234977, 0.983498], [1.639836, 1.262821, 1.990903], [1.545399, 4.250133, 2.909244], [3.5426, 2.216938, 4.105708], [1.96705, 0.282266, 13.329222], [2.388701, 3.231397, 12.132758], [0.718713, 1.236383, 11.214417], [3.874518, 4.246553, 10.207012], [2.295996, 2.239576, 9.205169], [0.720446, 0.259628, 8.229762], [3.874518, 3.234977, 7.227918], [2.294263, 1.262821, 6.220513], [2.388701, 4.250133, 5.302173], [3.120949, 8.213724, 14.525687], [4.790936, 6.218709, 15.444027], [4.786231, 9.22888, 16.451432], [3.213654, 7.221902, 17.453276], [1.638104, 5.241955, 18.428683], [4.786231, 8.217304, 0.983498], [3.215386, 6.245147, 1.990903], [3.120949, 9.23246, 2.909244], [5.11815, 7.199264, 4.105708], [3.5426, 5.264593, 13.329222], [3.964251, 8.213724, 12.132758], [2.294263, 6.218709, 11.214417], [5.450068, 9.22888, 10.207012], [3.871546, 7.221902, 9.205169], [2.295996, 5.241955, 8.229762], [5.450068, 8.217304, 7.227918], [3.869813, 6.245147, 6.220513], [3.964251, 9.23246, 5.302173], [4.696499, 3.231397, 14.525687], [6.366486, 1.236383, 15.444027], [6.361781, 4.246553, 16.451432], [4.789204, 2.239576, 17.453276], [3.213654, 0.259628, 18.428683], [6.361781, 3.234977, 0.983498], [4.790936, 1.262821, 1.990903], [4.696499, 4.250133, 2.909244], [6.6937, 2.216938, 4.105708], [5.11815, 0.282266, 13.329222], [5.539801, 3.231397, 12.132758], [3.869813, 1.236383, 11.214417], [7.025618, 4.246553, 10.207012], [5.447096, 2.239576, 9.205169], [3.871546, 0.259628, 8.229762], [7.025618, 3.234977, 7.227918], [5.445363, 1.262821, 6.220513], [5.539801, 4.250133, 5.302173], [6.272049, 8.213724, 14.525687], [7.942036, 6.218709, 15.444027], [7.937331, 9.22888, 16.451432], [6.364754, 7.221902, 17.453276], [4.789204, 5.241955, 18.428683], [7.937331, 8.217304, 0.983498], [6.366486, 6.245147, 1.990903], [6.272049, 9.23246, 2.909244], [8.26925, 7.199264, 4.105708], [6.6937, 5.264593, 13.329222], [7.115351, 8.213724, 12.132758], [5.445363, 6.218709, 11.214417], [8.601168, 9.22888, 10.207012], [7.022646, 7.221902, 9.205169], [5.447096, 5.241955, 8.229762], [8.601168, 8.217304, 7.227918], [7.020913, 6.245147, 6.220513], [7.115351, 9.23246, 5.302173], [7.847599, 3.231397, 14.525687], [0.064286, 1.236383, 15.444027], [0.059581, 4.246553, 16.451432], [7.940304, 2.239576, 17.453276], [6.364754, 0.259628, 18.428683], [0.059581, 3.234977, 0.983498], [7.942036, 1.262821, 1.990903], [7.847599, 4.250133, 2.909244], [0.3915, 2.216938, 4.105708], [8.26925, 0.282266, 13.329222], [8.690901, 3.231397, 12.132758], [7.020913, 1.236383, 11.214417], [0.723418, 4.246553, 10.207012], [8.598196, 2.239576, 9.205169], [7.022646, 0.259628, 8.229762], [0.723418, 3.234977, 7.227918], [8.596463, 1.262821, 6.220513], [8.690901, 4.250133, 5.302173], [-0.030151, 8.213724, 14.525687], [1.639836, 6.218709, 15.444027], [1.635131, 9.22888, 16.451432], [0.062554, 7.221902, 17.453276], [7.940304, 5.241955, 18.428683], [1.635131, 8.217304, 0.983498], [0.064286, 6.245147, 1.990903], [-0.030151, 9.23246, 2.909244], [1.96705, 7.199264, 4.105708], [0.3915, 5.264593, 13.329222], [0.813151, 8.213724, 12.132758], [8.596463, 6.218709, 11.214417], [2.298968, 9.22888, 10.207012], [0.720446, 7.221902, 9.205169], [8.598196, 5.241955, 8.229762], [2.298968, 8.217304, 7.227918], [0.718713, 6.245147, 6.220513], [0.813151, 9.23246, 5.302173]]}}, {"cell": "Σ5(310) tilt boundary with one N", "site": "interstitial, 8 neighbours at 2.11–2.84 Å and the next at 3.61", "energy_from_the_grain_eV": -1.915, "k_mesh": [4, 3, 2], "energy_eV": -536864.8265179095, "stress_GPa": [[3.1696, -0.0, 0.047], [-0.0, 1.6455, -0.0], [0.047, -0.0, -0.1856]], "total_site_moment_bohr_magnetons": 0.0, "start_made_by": "relaxation in the learned potential PET-OMat", "start_angstrom": {"symbols": ["Mo", "Mo", "Mo", "Mo", "Mo", "Mo", "Mo", "Mo", "Mo", "Mo", "Mo", "Mo", "Mo", "Mo", "Mo", "Mo", "Mo", "Mo", "Mo", "Mo", "Mo", "Mo", "Mo", "Mo", "Mo", "Mo", "Mo", "Mo", "Mo", "Mo", "Mo", "Mo", "Mo", "Mo", "Mo", "Mo", "Mo", "Mo", "Mo", "Mo", "Mo", "Mo", "Mo", "Mo", "Mo", "Mo", "Mo", "Mo", "Mo", "Mo", "Mo", "Mo", "Mo", "Mo", "Mo", "Mo", "Mo", "Mo", "Mo", "Mo", "Mo", "Mo", "Mo", "Mo", "Mo", "Mo", "Mo", "Mo", "Mo", "Mo", "Mo", "Mo", "Mo", "Mo", "Mo", "Mo", "Mo", "Mo", "Mo", "Mo", "Mo", "Mo", "Mo", "Mo", "Mo", "Mo", "Mo", "Mo", "Mo", "Mo", "Mo", "Mo", "Mo", "Mo", "Mo", "Mo", "Mo", "Mo", "Mo", "Mo", "Mo", "Mo", "Mo", "Mo", "Mo", "Mo", "Mo", "Mo", "N"], "cell": [[9.4533, 0.0, 0.0], [0.0, 9.964653, 0.0], [0.0, 0.0, 18.447028]], "positions": [[1.547726, 3.234941, 14.52998], [3.218671, 1.240956, 15.445541], [3.21347, 4.250801, 16.452297], [1.641814, 2.243375, 17.455243], [0.071079, 0.261942, 18.425123], [3.207228, 3.240448, 0.979139], [1.649479, 1.262639, 1.996625], [1.546076, 4.25596, 2.917841], [3.510511, 2.14875, 4.103153], [1.968442, 0.286908, 13.334357], [2.389401, 3.237247, 12.140585], [0.718721, 1.24166, 11.224094], [3.87441, 4.250984, 10.215955], [2.295326, 2.246261, 9.218335], [0.714639, 0.261942, 8.244249], [3.872862, 3.244556, 7.239306], [2.276463, 1.27786, 6.252461], [2.382475, 4.265512, 5.31466], [3.123921, 8.21865, 14.529549], [4.794388, 6.223379, 15.447505], [4.789305, 9.233512, 16.453944], [3.211956, 7.223801, 17.451654], [1.639958, 5.248613, 18.429069], [4.792116, 8.218432, 0.980797], [3.219054, 6.235897, 1.990676], [3.100305, 9.194771, 2.877621], [5.119509, 7.117438, 4.111172], [3.543411, 5.271169, 13.335406], [3.965017, 8.218551, 12.140885], [2.293857, 6.22441, 11.221008], [5.449711, 9.233512, 10.215427], [3.872788, 7.226086, 9.216226], [2.295411, 5.248522, 8.240092], [5.4469, 8.218432, 7.241545], [3.869065, 6.254528, 6.236698], [4.012664, 9.23872, 5.254998], [4.697938, 3.237634, 14.527192], [6.369455, 1.240803, 15.448166], [6.364606, 4.250984, 16.453415], [4.793019, 2.24649, 17.446317], [3.22161, 0.26416, 18.425525], [6.366154, 3.244556, 0.983037], [4.801312, 1.286808, 1.945026], [4.686803, 4.248657, 2.912202], [6.728507, 2.14875, 4.11919], [5.119509, 0.287707, 13.334686], [5.54108, 3.237634, 12.142179], [3.869562, 1.240803, 11.221204], [7.025546, 4.250801, 10.217074], [5.445999, 2.24649, 9.223054], [3.863583, 0.255391, 8.236237], [7.031788, 3.240448, 7.243203], [5.437706, 1.286808, 6.277316], [5.552215, 4.248657, 5.310141], [6.274001, 8.218551, 14.528486], [7.94516, 6.22441, 15.448362], [7.940349, 9.234693, 16.452395], [6.36623, 7.226086, 17.453145], [4.791928, 5.243104, 18.430589], [7.943117, 8.224004, 0.984246], [6.369952, 6.254528, 1.985644], [6.226354, 9.23872, 2.967346], [8.270326, 7.200349, 4.107067], [6.695606, 5.271169, 13.333966], [7.115097, 8.21865, 12.139822], [5.44463, 6.223379, 11.221865], [8.602996, 9.230945, 10.21689], [7.027062, 7.223801, 9.217717], [5.44709, 5.243104, 8.238783], [8.603886, 8.22228, 7.233427], [7.019963, 6.235897, 6.231666], [7.138713, 9.194771, 5.344723], [7.849617, 3.237247, 14.528786], [0.066996, 1.24166, 15.445277], [0.06235, 4.251489, 16.453707], [7.943693, 2.246261, 17.451036], [6.375435, 0.255391, 18.433134], [0.065143, 3.243759, 0.984712], [7.962555, 1.27786, 1.969881], [7.856543, 4.265512, 2.907683], [0.392859, 2.224317, 4.111172], [8.270575, 0.286908, 13.335014], [8.691292, 3.234941, 12.139391], [7.020347, 1.240956, 11.223829], [0.723366, 4.251489, 10.215664], [8.597204, 2.243375, 9.214128], [7.017408, 0.26416, 8.243847], [0.720574, 3.243759, 7.23763], [8.589538, 1.262639, 6.225718], [8.692942, 4.25596, 5.304502], [-0.027076, 8.218632, 14.531462], [1.643559, 6.222573, 15.443711], [1.636021, 9.230945, 16.45248], [0.059519, 7.223484, 17.453926], [7.943607, 5.248522, 18.429279], [1.635131, 8.22228, 0.988915], [0.064307, 6.248387, 1.992263], [-0.049146, 9.236687, 2.913294], [1.968691, 7.200349, 4.115277], [0.392859, 5.268823, 13.334686], [0.812794, 8.218632, 12.13791], [8.595458, 6.222573, 11.225659], [2.298667, 9.234693, 10.216975], [0.726199, 7.223484, 9.215446], [8.59906, 5.248613, 8.240302], [2.2959, 8.224004, 7.238096], [0.721411, 6.248387, 6.230079], [0.834864, 9.236687, 5.309049], [5.119509, 0.758072, 4.111172]]}, "relaxed_by_dft_angstrom": {"symbols": ["Mo", "Mo", "Mo", "Mo", "Mo", "Mo", "Mo", "Mo", "Mo", "Mo", "Mo", "Mo", "Mo", "Mo", "Mo", "Mo", "Mo", "Mo", "Mo", "Mo", "Mo", "Mo", "Mo", "Mo", "Mo", "Mo", "Mo", "Mo", "Mo", "Mo", "Mo", "Mo", "Mo", "Mo", "Mo", "Mo", "Mo", "Mo", "Mo", "Mo", "Mo", "Mo", "Mo", "Mo", "Mo", "Mo", "Mo", "Mo", "Mo", "Mo", "Mo", "Mo", "Mo", "Mo", "Mo", "Mo", "Mo", "Mo", "Mo", "Mo", "Mo", "Mo", "Mo", "Mo", "Mo", "Mo", "Mo", "Mo", "Mo", "Mo", "Mo", "Mo", "Mo", "Mo", "Mo", "Mo", "Mo", "Mo", "Mo", "Mo", "Mo", "Mo", "Mo", "Mo", "Mo", "Mo", "Mo", "Mo", "Mo", "Mo", "Mo", "Mo", "Mo", "Mo", "Mo", "Mo", "Mo", "Mo", "Mo", "Mo", "Mo", "Mo", "Mo", "Mo", "Mo", "Mo", "Mo", "Mo", "N"], "cell": [[9.4533, 0.0, 0.0], [0.0, 9.964653, 0.0], [0.0, 0.0, 18.447028]], "positions": [[1.546954, 3.236276, 14.529447], [3.220064, 1.240504, 15.446051], [3.212117, 4.250665, 16.452133], [1.641623, 2.245846, 17.45414], [0.070621, 0.261061, 18.422212], [3.207077, 3.240103, 0.9846], [1.657623, 1.268451, 1.989509], [1.554327, 4.248984, 2.924676], [3.507503, 2.143544, 4.084916], [1.970181, 0.289606, 13.332766], [2.392485, 3.240053, 12.144815], [0.715393, 1.242658, 11.223936], [3.875708, 4.249396, 10.216383], [2.296393, 2.243432, 9.224592], [0.715097, 0.261061, 8.247159], [3.877183, 3.238615, 7.224939], [2.269615, 1.278892, 6.262436], [2.383338, 4.260864, 5.320965], [3.121825, 8.219274, 14.529623], [4.796251, 6.223569, 15.447237], [4.789568, 9.231955, 16.452521], [3.212277, 7.22288, 17.452894], [1.638461, 5.252175, 18.430498], [4.797153, 8.219255, 0.982712], [3.227249, 6.235702, 1.990828], [3.099374, 9.188068, 2.868786], [5.119509, 7.132627, 4.111171], [3.543319, 5.274453, 13.334963], [3.970365, 8.218042, 12.144923], [2.290451, 6.223765, 11.219066], [5.44945, 9.231955, 10.21685], [3.873417, 7.224703, 9.216974], [2.293191, 5.248496, 8.241736], [5.441864, 8.219255, 7.239631], [3.86316, 6.254509, 6.23676], [3.985404, 9.250064, 5.253749], [4.694293, 3.240296, 14.525522], [6.372297, 1.239581, 15.444987], [6.363309, 4.249396, 16.452988], [4.79389, 2.245211, 17.442667], [3.219453, 0.267472, 18.420527], [6.361834, 3.238615, 0.997404], [4.808852, 1.2847, 1.933086], [4.700218, 4.247756, 2.906041], [6.731515, 2.143544, 4.137427], [5.119509, 0.289862, 13.334685], [5.544724, 3.240296, 12.143849], [3.86672, 1.239581, 11.224384], [7.026901, 4.250665, 10.217237], [5.445127, 2.245211, 9.226704], [3.863609, 0.254064, 8.238381], [7.031941, 3.240103, 7.237743], [5.430166, 1.2847, 6.289256], [5.5388, 4.247756, 5.316302], [6.268653, 8.218042, 14.524448], [7.948566, 6.223765, 15.450305], [7.939961, 9.233228, 16.446439], [6.365601, 7.224703, 17.452397], [4.790996, 5.242386, 18.427421], [7.943979, 8.21932, 0.98535], [6.375857, 6.254509, 1.985583], [6.253613, 9.250064, 2.968594], [8.262134, 7.194571, 4.102616], [6.695698, 5.274453, 13.334408], [7.117193, 8.219274, 12.139748], [5.442767, 6.223569, 11.222134], [8.605342, 9.230485, 10.220202], [7.02674, 7.22288, 9.216476], [5.448021, 5.242386, 8.24195], [8.606407, 8.222254, 7.2323], [7.011768, 6.235702, 6.231515], [7.139643, 9.188068, 5.353556], [7.846533, 3.240053, 14.524556], [0.070325, 1.242658, 15.445435], [0.061857, 4.24949, 16.452928], [7.942625, 2.243432, 17.444779], [6.375409, 0.254064, 18.43099], [0.063234, 3.246947, 0.985552], [7.969403, 1.278892, 1.959907], [7.85568, 4.260864, 2.901378], [0.392859, 2.214123, 4.111171], [8.268837, 0.289606, 13.336605], [8.692064, 3.236276, 12.139924], [7.018954, 1.240504, 11.22332], [0.72386, 4.24949, 10.216443], [8.597394, 2.245846, 9.215231], [7.019565, 0.267472, 8.248844], [0.722483, 3.246947, 7.23679], [8.581394, 1.268451, 6.232834], [8.684691, 4.248984, 5.297667], [-0.032183, 8.221606, 14.529632], [1.645602, 6.222633, 15.444578], [1.633676, 9.230485, 16.449169], [0.060481, 7.221815, 17.448915], [7.945826, 5.248496, 18.427635], [1.63261, 8.222254, 0.990043], [0.071941, 6.250205, 1.991482], [-0.056289, 9.235719, 2.92077], [1.976883, 7.194571, 4.119727], [0.392859, 5.269056, 13.334685], [0.817901, 8.221606, 12.139739], [8.593415, 6.222633, 11.224792], [2.299057, 9.233228, 10.222932], [0.725236, 7.221815, 9.220456], [8.600557, 5.252175, 8.238872], [2.295038, 8.21932, 7.236993], [0.713777, 6.250205, 6.230861], [0.842006, 9.235719, 5.301573], [5.119509, 0.779832, 4.111171]]}}, {"cell": "Σ5(310) tilt boundary with one N", "site": "interstitial, 5 neighbours at 1.97–2.15 Å and the next at 3.19", "energy_from_the_grain_eV": -1.33, "k_mesh": [4, 3, 2], "energy_eV": -536864.199246944, "stress_GPa": [[2.8262, -0.0, -0.9505], [-0.0, 1.4005, -0.0], [-0.9505, -0.0, -1.3801]], "total_site_moment_bohr_magnetons": 0.0, "start_made_by": "relaxation in the learned potential PET-OMat", "start_angstrom": {"symbols": ["Mo", "Mo", "Mo", "Mo", "Mo", "Mo", "Mo", "Mo", "Mo", "Mo", "Mo", "Mo", "Mo", "Mo", "Mo", "Mo", "Mo", "Mo", "Mo", "Mo", "Mo", "Mo", "Mo", "Mo", "Mo", "Mo", "Mo", "Mo", "Mo", "Mo", "Mo", "Mo", "Mo", "Mo", "Mo", "Mo", "Mo", "Mo", "Mo", "Mo", "Mo", "Mo", "Mo", "Mo", "Mo", "Mo", "Mo", "Mo", "Mo", "Mo", "Mo", "Mo", "Mo", "Mo", "Mo", "Mo", "Mo", "Mo", "Mo", "Mo", "Mo", "Mo", "Mo", "Mo", "Mo", "Mo", "Mo", "Mo", "Mo", "Mo", "Mo", "Mo", "Mo", "Mo", "Mo", "Mo", "Mo", "Mo", "Mo", "Mo", "Mo", "Mo", "Mo", "Mo", "Mo", "Mo", "Mo", "Mo", "Mo", "Mo", "Mo", "Mo", "Mo", "Mo", "Mo", "Mo", "Mo", "Mo", "Mo", "Mo", "Mo", "Mo", "Mo", "Mo", "Mo", "Mo", "Mo", "Mo", "N"], "cell": [[9.4533, 0.0, 0.0], [0.0, 9.964653, 0.0], [0.0, 0.0, 18.447028]], "positions": [[1.713298, 3.216655, 14.721171], [3.303724, 1.219759, 15.487248], [3.316486, 4.261374, 16.533131], [1.703222, 2.229016, 17.51974], [0.109864, 0.257357, 18.459145], [3.255926, 3.23166, 1.01838], [1.673365, 1.260332, 2.026889], [1.572313, 4.254604, 2.92604], [3.543042, 2.221075, 4.116213], [1.958689, 0.315106, 13.349576], [2.148574, 3.215501, 12.124848], [0.631122, 1.195349, 11.166995], [3.791274, 4.25107, 10.214954], [2.237698, 2.239731, 9.201644], [0.669042, 0.257357, 8.21704], [3.827539, 3.236831, 7.231725], [2.260065, 1.264311, 6.218646], [2.36165, 4.253275, 5.313367], [3.154418, 8.214587, 14.544466], [4.841336, 6.221513, 15.440939], [4.842605, 9.222169, 16.464595], [3.267516, 7.228674, 17.477192], [1.692944, 5.24921, 18.477374], [4.825572, 8.219001, 0.997327], [3.248903, 6.249239, 2.013755], [3.150776, 9.232582, 2.920829], [5.116102, 7.204415, 4.114578], [3.533475, 5.233938, 13.347852], [3.916731, 8.223837, 12.142321], [2.241789, 6.224333, 11.226572], [5.389599, 9.222169, 10.211589], [3.818198, 7.22551, 9.215532], [2.250388, 5.249705, 8.222771], [5.406632, 8.219001, 7.231829], [3.83478, 6.250975, 6.223874], [3.933763, 9.23416, 5.316469], [4.785436, 3.234075, 14.555082], [6.454013, 1.263051, 15.436902], [6.44093, 4.25107, 16.46123], [4.85793, 2.235916, 17.47777], [3.268075, 0.257241, 18.455396], [6.404665, 3.236831, 0.997431], [4.824751, 1.26337, 2.011562], [4.72771, 4.254205, 2.917298], [6.689162, 2.221075, 4.112944], [5.116102, 0.295446, 13.338092], [5.44677, 3.234075, 12.121103], [3.778192, 1.263051, 11.239282], [6.915718, 4.261374, 10.143053], [5.374275, 2.235916, 9.198415], [3.81721, 0.263071, 8.239052], [6.976278, 3.23166, 7.210775], [5.407454, 1.26337, 6.217594], [5.504496, 4.254205, 5.311858], [6.315474, 8.223837, 14.533864], [7.990415, 6.224333, 15.449612], [7.983604, 9.230805, 16.469494], [6.414007, 7.22551, 17.460653], [4.845924, 5.249534, 18.445803], [7.972324, 8.22001, 0.996992], [6.397425, 6.250975, 2.005282], [6.298443, 9.23416, 2.912688], [8.265537, 7.203396, 4.11303], [6.698729, 5.233938, 13.328333], [7.077788, 8.214587, 12.131719], [5.390868, 6.221513, 11.235245], [8.540127, 9.221911, 10.190058], [6.96469, 7.228674, 9.198993], [5.386282, 5.249534, 8.230382], [8.559967, 8.21983, 7.222094], [6.983302, 6.249239, 6.215401], [7.08143, 9.232582, 5.308328], [8.083632, 3.215501, 14.551337], [0.147783, 1.195349, 15.509189], [0.131001, 4.26134, 16.553536], [7.994508, 2.239731, 17.47454], [6.414996, 0.263071, 18.437133], [0.098253, 3.231307, 1.018069], [7.972139, 1.264311, 2.01051], [7.870556, 4.253275, 2.915789], [0.389452, 2.222558, 4.114578], [8.273515, 0.315106, 13.326609], [8.518908, 3.216655, 11.955014], [6.928481, 1.219759, 11.188936], [0.647903, 4.26134, 10.122648], [8.528983, 2.229016, 9.156445], [6.96413, 0.257241, 8.220789], [0.68065, 3.231307, 7.211087], [8.55884, 1.260332, 6.202267], [8.659893, 4.254604, 5.303117], [0.01777, 8.234799, 14.550111], [1.695746, 6.2226, 15.496725], [1.692077, 9.221911, 16.486125], [0.108525, 7.227572, 17.477564], [7.981818, 5.249705, 18.453414], [1.672237, 8.21983, 1.007062], [0.093366, 6.250108, 2.015082], [-0.007641, 9.234042, 2.920455], [1.966668, 7.203396, 4.116127], [0.389452, 5.467169, 13.338092], [0.761135, 8.234799, 12.126074], [8.536459, 6.2226, 11.179459], [2.2486, 9.230805, 10.20669], [0.67038, 7.227572, 9.198621], [8.539261, 5.24921, 8.198811], [2.259879, 8.22001, 7.232164], [0.685538, 6.250108, 6.214074], [0.786547, 9.234042, 5.308702], [0.389452, 3.474175, 13.338092]]}, "relaxed_by_dft_angstrom": {"symbols": ["Mo", "Mo", "Mo", "Mo", "Mo", "Mo", "Mo", "Mo", "Mo", "Mo", "Mo", "Mo", "Mo", "Mo", "Mo", "Mo", "Mo", "Mo", "Mo", "Mo", "Mo", "Mo", "Mo", "Mo", "Mo", "Mo", "Mo", "Mo", "Mo", "Mo", "Mo", "Mo", "Mo", "Mo", "Mo", "Mo", "Mo", "Mo", "Mo", "Mo", "Mo", "Mo", "Mo", "Mo", "Mo", "Mo", "Mo", "Mo", "Mo", "Mo", "Mo", "Mo", "Mo", "Mo", "Mo", "Mo", "Mo", "Mo", "Mo", "Mo", "Mo", "Mo", "Mo", "Mo", "Mo", "Mo", "Mo", "Mo", "Mo", "Mo", "Mo", "Mo", "Mo", "Mo", "Mo", "Mo", "Mo", "Mo", "Mo", "Mo", "Mo", "Mo", "Mo", "Mo", "Mo", "Mo", "Mo", "Mo", "Mo", "Mo", "Mo", "Mo", "Mo", "Mo", "Mo", "Mo", "Mo", "Mo", "Mo", "Mo", "Mo", "Mo", "Mo", "Mo", "Mo", "Mo", "Mo", "Mo", "N"], "cell": [[9.4533, 0.0, 0.0], [0.0, 9.964653, 0.0], [0.0, 0.0, 18.447028]], "positions": [[1.736974, 3.222719, 14.738839], [3.306918, 1.217594, 15.483209], [3.309709, 4.262467, 16.531792], [1.70483, 2.229701, 17.524631], [0.108767, 0.259014, 18.461146], [3.255509, 3.232584, 1.023274], [1.675287, 1.25855, 2.028893], [1.571292, 4.253182, 2.929175], [3.544388, 2.219022, 4.119102], [1.956396, 0.308952, 13.352708], [2.128252, 3.212149, 12.111547], [0.620829, 1.198221, 11.167097], [3.79418, 4.251823, 10.217644], [2.239763, 2.239437, 9.196425], [0.670138, 0.259014, 8.215038], [3.832262, 3.237446, 7.228876], [2.257818, 1.263211, 6.216118], [2.36158, 4.251434, 5.311324], [3.146782, 8.20122, 14.535747], [4.84512, 6.218774, 15.44154], [4.836494, 9.221992, 16.459284], [3.268164, 7.23014, 17.482666], [1.690484, 5.247515, 18.480223], [4.823644, 8.221386, 0.998813], [3.254261, 6.249981, 2.014532], [3.14733, 9.229141, 2.925087], [5.116102, 7.207009, 4.114578], [3.5304, 5.236987, 13.352226], [3.917528, 8.223925, 12.138488], [2.241612, 6.21979, 11.218237], [5.395711, 9.221992, 10.216901], [3.819519, 7.229516, 9.20937], [2.249787, 5.249616, 8.22184], [5.408561, 8.221386, 7.230343], [3.831225, 6.251791, 6.223218], [3.934108, 9.232623, 5.315484], [4.78706, 3.237839, 14.560772], [6.4633, 1.264758, 15.433868], [6.438024, 4.251823, 16.458541], [4.857389, 2.232237, 17.479557], [3.266517, 0.25846, 18.457093], [6.399942, 3.237446, 1.00028], [4.826052, 1.261874, 2.014167], [4.727836, 4.251683, 2.919307], [6.687817, 2.219022, 4.110054], [5.116102, 0.299292, 13.338092], [5.445145, 3.237839, 12.115413], [3.768905, 1.264758, 11.242316], [6.922496, 4.262467, 10.144393], [5.374815, 2.232237, 9.196628], [3.81908, 0.265679, 8.238043], [6.976696, 3.232584, 7.205882], [5.406153, 1.261874, 6.214989], [5.504369, 4.251683, 5.30985], [6.314677, 8.223925, 14.537696], [7.990593, 6.21979, 15.457948], [7.982143, 9.23129, 16.467718], [6.412686, 7.229516, 17.466814], [4.841661, 5.249376, 18.449461], [7.970919, 8.220345, 0.997018], [6.40098, 6.251791, 2.005939], [6.298097, 9.232623, 2.913672], [8.266983, 7.196015, 4.113557], [6.701805, 5.236987, 13.323958], [7.085423, 8.20122, 12.140437], [5.387085, 6.218774, 11.234644], [8.540971, 9.223837, 10.194596], [6.96404, 7.23014, 9.193518], [5.390544, 5.249376, 8.226724], [8.561424, 8.219451, 7.222397], [6.977944, 6.249981, 6.214625], [7.084875, 9.229141, 5.30407], [8.103953, 3.212149, 14.564637], [0.158076, 1.198221, 15.509087], [0.126282, 4.261259, 16.547892], [7.992442, 2.239437, 17.47976], [6.413125, 0.265679, 18.438141], [0.096207, 3.231949, 1.020644], [7.974387, 1.263211, 2.013038], [7.870625, 4.251434, 2.917832], [0.389452, 2.219574, 4.114578], [8.275809, 0.308952, 13.323476], [8.495231, 3.222719, 11.937345], [6.925287, 1.217594, 11.192976], [0.652623, 4.261259, 10.128292], [8.527375, 2.229701, 9.151554], [6.965688, 0.25846, 8.219092], [0.682698, 3.231949, 7.208513], [8.556918, 1.25855, 6.200264], [8.660913, 4.253182, 5.299982], [0.019792, 8.226104, 14.552767], [1.708708, 6.216474, 15.513932], [1.691234, 9.223837, 16.481588], [0.106802, 7.227442, 17.483465], [7.982418, 5.249616, 18.454344], [1.670781, 8.219451, 1.00676], [0.096499, 6.248553, 2.014858], [-0.010293, 9.231553, 2.924471], [1.965221, 7.196015, 4.115599], [0.389452, 5.504512, 13.338092], [0.759113, 8.226104, 12.123418], [8.523497, 6.216474, 11.162252], [2.250062, 9.23129, 10.208466], [0.672103, 7.227442, 9.192719], [8.541721, 5.247515, 8.195961], [2.261285, 8.220345, 7.232138], [0.682406, 6.248553, 6.214298], [0.789198, 9.231553, 5.304686], [0.389452, 3.518462, 13.338092]]}}, {"cell": "Σ5(310) tilt boundary with one N", "site": "interstitial, 6 neighbours at 1.95–2.37 Å and the next at 3.52", "energy_from_the_grain_eV": -1.211, "k_mesh": [4, 3, 2], "energy_eV": -536864.113836827, "stress_GPa": [[2.0365, -0.0, -0.3207], [-0.0, 1.8462, -0.0], [-0.3207, -0.0, -0.5512]], "total_site_moment_bohr_magnetons": 0.0, "start_made_by": "relaxation in the learned potential PET-OMat", "start_angstrom": {"symbols": ["Mo", "Mo", "Mo", "Mo", "Mo", "Mo", "Mo", "Mo", "Mo", "Mo", "Mo", "Mo", "Mo", "Mo", "Mo", "Mo", "Mo", "Mo", "Mo", "Mo", "Mo", "Mo", "Mo", "Mo", "Mo", "Mo", "Mo", "Mo", "Mo", "Mo", "Mo", "Mo", "Mo", "Mo", "Mo", "Mo", "Mo", "Mo", "Mo", "Mo", "Mo", "Mo", "Mo", "Mo", "Mo", "Mo", "Mo", "Mo", "Mo", "Mo", "Mo", "Mo", "Mo", "Mo", "Mo", "Mo", "Mo", "Mo", "Mo", "Mo", "Mo", "Mo", "Mo", "Mo", "Mo", "Mo", "Mo", "Mo", "Mo", "Mo", "Mo", "Mo", "Mo", "Mo", "Mo", "Mo", "Mo", "Mo", "Mo", "Mo", "Mo", "Mo", "Mo", "Mo", "Mo", "Mo", "Mo", "Mo", "Mo", "Mo", "Mo", "Mo", "Mo", "Mo", "Mo", "Mo", "Mo", "Mo", "Mo", "Mo", "Mo", "Mo", "Mo", "Mo", "Mo", "Mo", "Mo", "Mo", "N"], "cell": [[9.4533, 0.0, 0.0], [0.0, 9.964653, 0.0], [0.0, 0.0, 18.447028]], "positions": [[1.606753, 3.205368, 14.578744], [3.232674, 1.228012, 15.463073], [3.236085, 4.233597, 16.492143], [1.655041, 2.228785, 17.484069], [0.076573, 0.256913, 18.443719], [3.224086, 3.228936, 1.008839], [1.649084, 1.259304, 2.012523], [1.551399, 4.244586, 2.928902], [3.543959, 2.212233, 4.118855], [1.973631, 0.284143, 13.337041], [2.392896, 3.225901, 12.142018], [0.698826, 1.256561, 11.239677], [3.851832, 4.233597, 10.192595], [2.278385, 2.233028, 9.212287], [0.705493, 0.257887, 8.247983], [3.863831, 3.228936, 7.228871], [2.284238, 1.260443, 6.230278], [2.380302, 4.245647, 5.312191], [3.136704, 8.210956, 14.545364], [4.789322, 6.235168, 15.512501], [4.804465, 9.226968, 16.47349], [3.238269, 7.229435, 17.504789], [1.655093, 5.234303, 18.474561], [4.802043, 8.217615, 1.0069], [3.227866, 6.240943, 2.021326], [3.131039, 9.231889, 2.92341], [5.123352, 7.200475, 4.116942], [3.543959, 5.32499, 13.342369], [3.951215, 8.210956, 12.139374], [2.298596, 6.235168, 11.172236], [5.431687, 9.227647, 10.206374], [3.84965, 7.229435, 9.17995], [2.278903, 5.238223, 8.220757], [5.440198, 8.216123, 7.229608], [3.860052, 6.240943, 6.216384], [3.95688, 9.231889, 5.314301], [4.695023, 3.225901, 14.54272], [6.389093, 1.256561, 15.44506], [6.368061, 4.244035, 16.475425], [4.809535, 2.233028, 17.472451], [3.230561, 0.260257, 18.449135], [6.377058, 3.231038, 0.999051], [4.803681, 1.260443, 2.007431], [4.707617, 4.245647, 2.925519], [6.69804, 2.212557, 4.117353], [5.114288, 0.284143, 13.347697], [5.481166, 3.205368, 12.105994], [3.855245, 1.228012, 11.221664], [6.99673, 4.233663, 10.192853], [5.432878, 2.228785, 9.200669], [3.857358, 0.260257, 8.235603], [7.018331, 3.229936, 7.235139], [5.438834, 1.259304, 6.225187], [5.53652, 4.244586, 5.308808], [6.301669, 8.223525, 14.548957], [7.986745, 6.183016, 15.40219], [7.957746, 9.221005, 16.463665], [6.391662, 7.218482, 17.465332], [4.809016, 5.238223, 18.463981], [7.95125, 8.214828, 0.998553], [6.380267, 6.243729, 2.005549], [6.284562, 9.232592, 2.919721], [8.270609, 7.197989, 4.118855], [6.342883, 5.382579, 13.354706], [7.075241, 8.228562, 12.134623], [5.402345, 6.220429, 11.137199], [8.583471, 9.221005, 10.221072], [7.015746, 7.220901, 9.204122], [5.432826, 5.234303, 8.210178], [8.589967, 8.214828, 7.239156], [7.01448, 6.242625, 6.226485], [7.110841, 9.231205, 5.314243], [7.869218, 3.286106, 14.553284], [0.075994, 1.239115, 15.459065], [0.091187, 4.233663, 16.491884], [7.956639, 2.23528, 17.462655], [6.382426, 0.257887, 18.436756], [0.069586, 3.229936, 1.00257], [7.952491, 1.260291, 2.00377], [7.856837, 4.247523, 2.920016], [0.389878, 2.212557, 4.120358], [8.270609, 0.288048, 13.342369], [8.672001, 3.286106, 12.131455], [7.011924, 1.239115, 11.225672], [0.719857, 4.244035, 10.209313], [8.58458, 2.23528, 9.222084], [7.011346, 0.256913, 8.241019], [0.710859, 3.231038, 7.238658], [8.588728, 1.260291, 6.23394], [8.684382, 4.247523, 5.317695], [0.012678, 8.228562, 14.550115], [1.685573, 6.220429, 15.547539], [1.65623, 9.227647, 16.478363], [0.072173, 7.220901, 17.480616], [7.956819, 5.241197, 18.43284], [1.647719, 8.216123, 1.008102], [0.073438, 6.242625, 2.011225], [-0.022922, 9.231205, 2.923468], [1.964566, 7.200475, 4.120768], [0.745035, 5.382579, 13.330032], [0.78625, 8.223525, 12.135782], [8.554474, 6.183016, 11.282547], [2.283452, 9.226968, 10.211247], [0.696257, 7.218482, 9.219406], [8.5844, 5.241197, 8.251898], [2.285874, 8.217615, 7.230809], [0.707651, 6.243729, 6.23216], [0.803357, 9.232592, 5.317989], [8.270609, 5.14182, 13.342369]]}, "relaxed_by_dft_angstrom": {"symbols": ["Mo", "Mo", "Mo", "Mo", "Mo", "Mo", "Mo", "Mo", "Mo", "Mo", "Mo", "Mo", "Mo", "Mo", "Mo", "Mo", "Mo", "Mo", "Mo", "Mo", "Mo", "Mo", "Mo", "Mo", "Mo", "Mo", "Mo", "Mo", "Mo", "Mo", "Mo", "Mo", "Mo", "Mo", "Mo", "Mo", "Mo", "Mo", "Mo", "Mo", "Mo", "Mo", "Mo", "Mo", "Mo", "Mo", "Mo", "Mo", "Mo", "Mo", "Mo", "Mo", "Mo", "Mo", "Mo", "Mo", "Mo", "Mo", "Mo", "Mo", "Mo", "Mo", "Mo", "Mo", "Mo", "Mo", "Mo", "Mo", "Mo", "Mo", "Mo", "Mo", "Mo", "Mo", "Mo", "Mo", "Mo", "Mo", "Mo", "Mo", "Mo", "Mo", "Mo", "Mo", "Mo", "Mo", "Mo", "Mo", "Mo", "Mo", "Mo", "Mo", "Mo", "Mo", "Mo", "Mo", "Mo", "Mo", "Mo", "Mo", "Mo", "Mo", "Mo", "Mo", "Mo", "Mo", "Mo", "Mo", "N"], "cell": [[9.4533, 0.0, 0.0], [0.0, 9.964653, 0.0], [0.0, 0.0, 18.447028]], "positions": [[1.610229, 3.218437, 14.58], [3.240951, 1.232856, 15.459453], [3.242023, 4.233291, 16.493556], [1.6586, 2.227734, 17.483438], [0.077037, 0.257775, 18.445442], [3.224998, 3.229273, 1.011813], [1.65454, 1.259157, 2.011899], [1.551058, 4.244251, 2.933935], [3.543959, 2.207355, 4.118855], [1.974845, 0.273878, 13.332549], [2.367947, 3.224087, 12.138609], [0.690989, 1.252518, 11.250437], [3.845896, 4.233291, 10.191182], [2.276606, 2.234433, 9.214052], [0.704801, 0.259211, 8.248207], [3.862921, 3.229273, 7.225897], [2.280606, 1.259564, 6.232514], [2.381971, 4.240897, 5.31123], [3.140257, 8.197551, 14.541182], [4.807288, 6.233121, 15.517938], [4.803047, 9.23196, 16.475849], [3.237394, 7.229768, 17.504291], [1.656845, 5.233874, 18.47696], [4.801332, 8.215022, 1.010436], [3.231733, 6.241528, 2.019776], [3.129883, 9.229777, 2.92481], [5.12523, 7.199774, 4.116491], [3.543959, 5.339466, 13.342369], [3.947662, 8.197551, 12.143556], [2.28063, 6.233121, 11.1668], [5.432251, 9.228875, 10.212323], [3.850524, 7.229768, 9.180447], [2.277085, 5.23743, 8.219771], [5.43793, 8.216195, 7.230108], [3.856186, 6.241528, 6.217933], [3.958036, 9.229777, 5.3129], [4.719972, 3.224087, 14.546129], [6.396929, 1.252518, 15.4343], [6.372529, 4.244746, 16.473535], [4.811313, 2.234433, 17.470686], [3.232547, 0.257949, 18.446361], [6.378372, 3.231484, 1.000318], [4.807312, 1.259564, 2.005196], [4.705947, 4.240897, 2.92648], [6.697407, 2.20648, 4.117738], [5.113073, 0.273878, 13.352189], [5.477689, 3.218437, 12.104738], [3.846967, 1.232856, 11.225285], [6.995471, 4.236223, 10.187067], [5.429319, 2.227734, 9.2013], [3.855372, 0.257949, 8.238377], [7.016702, 3.228241, 7.231016], [5.433379, 1.259157, 6.225811], [5.536861, 4.244251, 5.303775], [6.305215, 8.220156, 14.544402], [7.99497, 6.199289, 15.435131], [7.959597, 9.227807, 16.458985], [6.39509, 7.22063, 17.473697], [4.810834, 5.23743, 18.464967], [7.951224, 8.215052, 0.998103], [6.383067, 6.242489, 2.008282], [6.282337, 9.232553, 2.922807], [8.270609, 7.195594, 4.118855], [6.336818, 5.393976, 13.369058], [7.076333, 8.241212, 12.138347], [5.401919, 6.216302, 11.131651], [8.581621, 9.227807, 10.225753], [7.018161, 7.220038, 9.202969], [5.431073, 5.233874, 8.207778], [8.589995, 8.215052, 7.239607], [7.010465, 6.242308, 6.223533], [7.11238, 9.23114, 5.312487], [7.892498, 3.273369, 14.564931], [0.091122, 1.243134, 15.460293], [0.092447, 4.236223, 16.497671], [7.958963, 2.232148, 17.468919], [6.383117, 0.259211, 18.436531], [0.071217, 3.228241, 1.006694], [7.957457, 1.258677, 2.004506], [7.857525, 4.243279, 2.923952], [0.390512, 2.20648, 4.119972], [8.270609, 0.309522, 13.342369], [8.64872, 3.273369, 12.119807], [6.996796, 1.243134, 11.224445], [0.715389, 4.244746, 10.211203], [8.582256, 2.232148, 9.215819], [7.010882, 0.257775, 8.239296], [0.709546, 3.231484, 7.237392], [8.583761, 1.258677, 6.233204], [8.683693, 4.243279, 5.313758], [0.011585, 8.241212, 14.546391], [1.686, 6.216302, 15.553087], [1.655668, 9.228875, 16.472415], [0.069757, 7.220038, 17.481769], [7.958402, 5.238258, 18.441709], [1.649988, 8.216195, 1.007602], [0.077453, 6.242308, 2.014177], [-0.024461, 9.23114, 2.925223], [1.962688, 7.199774, 4.121219], [0.751101, 5.393976, 13.31568], [0.782703, 8.220156, 12.140336], [8.546249, 6.199289, 11.249607], [2.284871, 9.23196, 10.208889], [0.692828, 7.22063, 9.211041], [8.582816, 5.238258, 8.243029], [2.286587, 8.215022, 7.227274], [0.704851, 6.242489, 6.229428], [0.805581, 9.232553, 5.314903], [8.270609, 5.121452, 13.342369]]}}, {"cell": "clean Σ5(210) tilt boundary", "k_mesh": [4, 5, 2], "energy_eV": -417259.3642981963, "stress_GPa": [[2.1112, -0.0, -0.0], [-0.0, 2.8849, 0.6803], [-0.0, 0.6803, 0.0646]], "total_site_moment_bohr_magnetons": 0.0, "start_made_by": "relaxation in the learned potential PET-OMat", "start_angstrom": {"symbols": ["Mo", "Mo", "Mo", "Mo", "Mo", "Mo", "Mo", "Mo", "Mo", "Mo", "Mo", "Mo", "Mo", "Mo", "Mo", "Mo", "Mo", "Mo", "Mo", "Mo", "Mo", "Mo", "Mo", "Mo", "Mo", "Mo", "Mo", "Mo", "Mo", "Mo", "Mo", "Mo", "Mo", "Mo", "Mo", "Mo", "Mo", "Mo", "Mo", "Mo", "Mo", "Mo", "Mo", "Mo", "Mo", "Mo", "Mo", "Mo", "Mo", "Mo", "Mo", "Mo", "Mo", "Mo", "Mo", "Mo", "Mo", "Mo", "Mo", "Mo", "Mo", "Mo", "Mo", "Mo", "Mo", "Mo", "Mo", "Mo", "Mo", "Mo", "Mo", "Mo", "Mo", "Mo", "Mo", "Mo", "Mo", "Mo", "Mo", "Mo", "Mo", "Mo", "Mo", "Mo"], "cell": [[9.4533, 0.0, 0.0], [0.0, 7.046074, -0.0], [0.0, -3.053299, 20.233088]], "positions": [[2.997783, 3.640136, 15.778866], [1.420515, 1.489416, 16.31053], [2.972782, -0.55738, 17.06934], [1.408091, 4.330616, 17.81642], [2.986838, 2.212335, 18.487894], [1.411616, 0.116367, 19.184777], [2.984653, -1.9943, 19.892651], [1.409103, 5.977842, 0.371061], [2.987166, 3.867176, 1.078935], [1.411288, 1.771207, 1.775817], [2.983641, -0.347074, 2.447291], [1.397232, 4.540922, 3.194372], [2.996065, 2.494126, 3.953182], [1.422233, 0.343406, 4.484846], [1.345103, -1.209489, 15.034734], [1.476311, 3.193314, 13.77445], [9.368434, 0.974636, 13.608447], [1.586668, -1.137845, 12.573951], [9.403434, 3.758377, 11.776877], [1.529087, 1.619054, 11.233586], [9.423526, -0.430827, 10.546249], [1.545776, 4.414369, 9.717463], [9.406837, 2.364488, 9.030125], [1.525684, 0.225165, 8.486834], [0.011118, 5.121387, 7.689761], [1.490684, 3.008906, 6.655264], [9.354061, 0.790228, 6.489261], [2.920653, 5.193031, 5.228978], [6.148883, 3.640136, 15.778866], [4.571615, 1.489416, 16.31053], [6.123882, -0.55738, 17.06934], [4.559191, 4.330616, 17.81642], [6.137938, 2.212335, 18.487894], [4.562716, 0.116367, 19.184777], [6.135753, -1.9943, 19.892651], [4.560203, 5.977842, 0.371061], [6.138266, 3.867176, 1.078935], [4.562388, 1.771207, 1.775817], [6.134741, -0.347074, 2.447291], [4.548332, 4.540922, 3.194372], [6.147165, 2.494126, 3.953182], [4.573333, 0.343406, 4.484846], [4.496203, -1.209489, 15.034734], [4.627411, 3.193314, 13.77445], [3.066234, 0.974636, 13.608447], [4.737768, -1.137845, 12.573951], [3.101234, 3.758377, 11.776877], [4.680187, 1.619054, 11.233586], [3.121326, -0.430827, 10.546249], [4.696876, 4.414369, 9.717463], [3.104637, 2.364488, 9.030125], [4.676784, 0.225165, 8.486834], [3.162218, 5.121387, 7.689761], [4.641784, 3.008906, 6.655264], [3.051861, 0.790228, 6.489261], [6.071753, 5.193031, 5.228978], [9.299983, 3.640136, 15.778866], [7.722715, 1.489416, 16.31053], [9.274982, -0.55738, 17.06934], [7.710291, 4.330616, 17.81642], [9.289038, 2.212335, 18.487894], [7.713816, 0.116367, 19.184777], [9.286853, -1.9943, 19.892651], [7.711303, 5.977842, 0.371061], [9.289366, 3.867176, 1.078935], [7.713488, 1.771207, 1.775817], [9.285841, -0.347074, 2.447291], [7.699432, 4.540922, 3.194372], [9.298265, 2.494126, 3.953182], [7.724433, 0.343406, 4.484846], [7.647303, -1.209489, 15.034734], [7.778511, 3.193314, 13.77445], [6.217334, 0.974636, 13.608447], [7.888868, -1.137845, 12.573951], [6.252334, 3.758377, 11.776877], [7.831287, 1.619054, 11.233586], [6.272426, -0.430827, 10.546249], [7.847976, 4.414369, 9.717463], [6.255737, 2.364488, 9.030125], [7.827884, 0.225165, 8.486834], [6.313318, 5.121387, 7.689761], [7.792884, 3.008906, 6.655264], [6.202961, 0.790228, 6.489261], [9.222853, 5.193031, 5.228978]]}, "relaxed_by_dft_angstrom": {"symbols": ["Mo", "Mo", "Mo", "Mo", "Mo", "Mo", "Mo", "Mo", "Mo", "Mo", "Mo", "Mo", "Mo", "Mo", "Mo", "Mo", "Mo", "Mo", "Mo", "Mo", "Mo", "Mo", "Mo", "Mo", "Mo", "Mo", "Mo", "Mo", "Mo", "Mo", "Mo", "Mo", "Mo", "Mo", "Mo", "Mo", "Mo", "Mo", "Mo", "Mo", "Mo", "Mo", "Mo", "Mo", "Mo", "Mo", "Mo", "Mo", "Mo", "Mo", "Mo", "Mo", "Mo", "Mo", "Mo", "Mo", "Mo", "Mo", "Mo", "Mo", "Mo", "Mo", "Mo", "Mo", "Mo", "Mo", "Mo", "Mo", "Mo", "Mo", "Mo", "Mo", "Mo", "Mo", "Mo", "Mo", "Mo", "Mo", "Mo", "Mo", "Mo", "Mo", "Mo", "Mo"], "cell": [[9.4533, 0.0, 0.0], [0.0, 7.046074, 0.0], [0.0, -3.053299, 20.233088]], "positions": [[2.954539, 3.603822, 15.80185], [1.395892, 1.450351, 16.31299], [2.915157, -0.58458, 17.067866], [1.364966, 4.325785, 17.814678], [2.950247, 2.198098, 18.488725], [1.375812, 0.106427, 19.184645], [2.944017, -1.994581, 19.902513], [1.368467, 5.978123, 0.361198], [2.951362, 3.877115, 1.079066], [1.374697, 1.785444, 1.774987], [2.940516, -0.342243, 2.449033], [1.339607, 4.568123, 3.195846], [2.971442, 2.533191, 3.950722], [1.378989, 0.37972, 4.461862], [1.226199, -1.214053, 15.004457], [1.498674, 3.257589, 13.785637], [9.393061, 1.011698, 13.588055], [1.709827, -1.13447, 12.574357], [9.481789, 3.753177, 11.771745], [1.596245, 1.622353, 11.228971], [9.508416, -0.436899, 10.548384], [1.630666, 4.420441, 9.715327], [9.473995, 2.361189, 9.034741], [1.604039, 0.230365, 8.491966], [0.134277, 5.118012, 7.689355], [1.515311, 2.971844, 6.675657], [9.376424, 0.725953, 6.478075], [2.801749, 5.197595, 5.259254], [6.105639, 3.603822, 15.80185], [4.546992, 1.450351, 16.31299], [6.066257, -0.58458, 17.067866], [4.516066, 4.325785, 17.814678], [6.101347, 2.198098, 18.488725], [4.526912, 0.106427, 19.184645], [6.095117, -1.994581, 19.902513], [4.519567, 5.978123, 0.361198], [6.102462, 3.877115, 1.079066], [4.525797, 1.785444, 1.774987], [6.091616, -0.342243, 2.449033], [4.490707, 4.568123, 3.195846], [6.122542, 2.533191, 3.950722], [4.530089, 0.37972, 4.461862], [4.377299, -1.214053, 15.004457], [4.649774, 3.257589, 13.785637], [3.090861, 1.011698, 13.588055], [4.860927, -1.13447, 12.574357], [3.179589, 3.753177, 11.771745], [4.747345, 1.622353, 11.228971], [3.206216, -0.436899, 10.548384], [4.781766, 4.420441, 9.715327], [3.171795, 2.361189, 9.034741], [4.755139, 0.230365, 8.491966], [3.285377, 5.118012, 7.689355], [4.666411, 2.971844, 6.675657], [3.074224, 0.725953, 6.478075], [5.952849, 5.197595, 5.259254], [9.256739, 3.603822, 15.80185], [7.698092, 1.450351, 16.31299], [9.217357, -0.58458, 17.067866], [7.667166, 4.325785, 17.814678], [9.252447, 2.198098, 18.488725], [7.678012, 0.106427, 19.184645], [9.246217, -1.994581, 19.902513], [7.670667, 5.978123, 0.361198], [9.253562, 3.877115, 1.079066], [7.676897, 1.785444, 1.774987], [9.242716, -0.342243, 2.449033], [7.641807, 4.568123, 3.195846], [9.273642, 2.533191, 3.950722], [7.681189, 0.37972, 4.461862], [7.528399, -1.214053, 15.004457], [7.800874, 3.257589, 13.785637], [6.241961, 1.011698, 13.588055], [8.012027, -1.13447, 12.574357], [6.330689, 3.753177, 11.771745], [7.898445, 1.622353, 11.228971], [6.357316, -0.436899, 10.548384], [7.932866, 4.420441, 9.715327], [6.322895, 2.361189, 9.034741], [7.906239, 0.230365, 8.491966], [6.436477, 5.118012, 7.689355], [7.817511, 2.971844, 6.675657], [6.225324, 0.725953, 6.478075], [9.103949, 5.197595, 5.259254]]}}, {"cell": "Σ5(210) tilt boundary with one N", "site": "interstitial, 6 neighbours at 2.08–2.20 Å and the next at 3.46", "energy_from_the_grain_eV": -2.486, "k_mesh": [4, 5, 2], "energy_eV": -417646.04269987345, "stress_GPa": [[1.7171, 0.1095, -0.4192], [0.1095, 2.1445, 0.6921], [-0.4192, 0.6921, -1.1988]], "total_site_moment_bohr_magnetons": 0.0, "start_made_by": "relaxation in the learned potential PET-OMat", "start_angstrom": {"symbols": ["Mo", "Mo", "Mo", "Mo", "Mo", "Mo", "Mo", "Mo", "Mo", "Mo", "Mo", "Mo", "Mo", "Mo", "Mo", "Mo", "Mo", "Mo", "Mo", "Mo", "Mo", "Mo", "Mo", "Mo", "Mo", "Mo", "Mo", "Mo", "Mo", "Mo", "Mo", "Mo", "Mo", "Mo", "Mo", "Mo", "Mo", "Mo", "Mo", "Mo", "Mo", "Mo", "Mo", "Mo", "Mo", "Mo", "Mo", "Mo", "Mo", "Mo", "Mo", "Mo", "Mo", "Mo", "Mo", "Mo", "Mo", "Mo", "Mo", "Mo", "Mo", "Mo", "Mo", "Mo", "Mo", "Mo", "Mo", "Mo", "Mo", "Mo", "Mo", "Mo", "Mo", "Mo", "Mo", "Mo", "Mo", "Mo", "Mo", "Mo", "Mo", "Mo", "Mo", "Mo", "N"], "cell": [[9.4533, 0.0, 0.0], [0.0, 7.046074, 0.0], [0.0, -3.053299, 20.233088]], "positions": [[2.980527, 3.596169, 15.816966], [1.375063, 1.442318, 16.284387], [2.953715, -0.610554, 17.105902], [1.410442, 4.287002, 17.852013], [2.986305, 2.171235, 18.506151], [1.416733, 0.084912, 19.231537], [2.976216, -2.022739, 19.93157], [1.400006, 5.950153, 0.391577], [2.982013, 3.855286, 1.106794], [1.402162, 1.760012, 1.801475], [2.966174, -0.362438, 2.470253], [1.371768, 4.542133, 3.222679], [2.99098, 2.515867, 3.966133], [1.395382, 0.361211, 4.483432], [1.297351, -1.151855, 14.99696], [1.486077, 3.322703, 13.793319], [9.372761, 1.043667, 13.464168], [1.632028, -1.111583, 12.524589], [9.438088, 3.796885, 11.762982], [1.56243, 1.6745, 11.201539], [9.45397, -0.395608, 10.524598], [1.578897, 4.456366, 9.705111], [9.430519, 2.400323, 9.022736], [1.565052, 0.265791, 8.482341], [0.06734, 5.154685, 7.694253], [1.492021, 3.000863, 6.657551], [9.361856, 0.757203, 6.480104], [2.857637, 5.204328, 5.261043], [6.132971, 3.603449, 15.814854], [4.574092, 1.436634, 16.333302], [6.113823, -0.60844, 17.099434], [4.550312, 4.304431, 17.838439], [6.125865, 2.171901, 18.504452], [4.556414, 0.089166, 19.212797], [6.122804, -2.021941, 19.92987], [4.548322, 5.952809, 0.384256], [6.125026, 3.855378, 1.105992], [4.551698, 1.761074, 1.796043], [6.117999, -0.36212, 2.469572], [4.521458, 4.544332, 3.213805], [6.138898, 2.515918, 3.965831], [4.545686, 0.36242, 4.480716], [4.454051, -1.194082, 15.03339], [4.640139, 3.285299, 13.793577], [3.075496, 1.038259, 13.528678], [4.776901, -1.090776, 12.584589], [3.138723, 3.793662, 11.774423], [4.701513, 1.66286, 11.219571], [3.155624, -0.402147, 10.532826], [4.728222, 4.455455, 9.712468], [3.130286, 2.397965, 9.027996], [4.713653, 0.265756, 8.485508], [3.217779, 5.152358, 7.694069], [4.642456, 3.002728, 6.666923], [3.061045, 0.755671, 6.481194], [6.005379, 5.204297, 5.259653], [9.283796, 3.679362, 15.829621], [7.769748, 1.443203, 16.283194], [9.260214, -0.703769, 17.278693], [7.688642, 4.289041, 17.849878], [9.282448, 2.172355, 18.50858], [7.693657, 0.085588, 19.231313], [9.275881, -2.043753, 19.970288], [7.696242, 5.950876, 0.390474], [9.279934, 3.852352, 1.10571], [7.701043, 1.760124, 1.801368], [9.268661, -0.371455, 2.48237], [7.671266, 4.542416, 3.221973], [9.291524, 2.51467, 3.96452], [7.695944, 0.361564, 4.483393], [7.637196, -1.145725, 14.983238], [7.795408, 3.32696, 13.794203], [6.215239, 1.041559, 13.525625], [7.905302, -1.113189, 12.509613], [6.284982, 3.790747, 11.773034], [7.843386, 1.675431, 11.199778], [6.29578, -0.402222, 10.529215], [7.878241, 4.455246, 9.701213], [6.276492, 2.398141, 9.026736], [7.864099, 0.265364, 8.481764], [6.365814, 5.152667, 7.692006], [7.792831, 3.000041, 6.652214], [6.208887, 0.756048, 6.480754], [9.157059, 5.202533, 5.26285], [9.317796, 0.236957, 15.402673]]}, "relaxed_by_dft_angstrom": {"symbols": ["Mo", "Mo", "Mo", "Mo", "Mo", "Mo", "Mo", "Mo", "Mo", "Mo", "Mo", "Mo", "Mo", "Mo", "Mo", "Mo", "Mo", "Mo", "Mo", "Mo", "Mo", "Mo", "Mo", "Mo", "Mo", "Mo", "Mo", "Mo", "Mo", "Mo", "Mo", "Mo", "Mo", "Mo", "Mo", "Mo", "Mo", "Mo", "Mo", "Mo", "Mo", "Mo", "Mo", "Mo", "Mo", "Mo", "Mo", "Mo", "Mo", "Mo", "Mo", "Mo", "Mo", "Mo", "Mo", "Mo", "Mo", "Mo", "Mo", "Mo", "Mo", "Mo", "Mo", "Mo", "Mo", "Mo", "Mo", "Mo", "Mo", "Mo", "Mo", "Mo", "Mo", "Mo", "Mo", "Mo", "Mo", "Mo", "Mo", "Mo", "Mo", "Mo", "Mo", "Mo", "N"], "cell": [[9.4533, 0.0, 0.0], [0.0, 7.046074, 0.0], [0.0, -3.053299, 20.233088]], "positions": [[2.981914, 3.590074, 15.821494], [1.375633, 1.45632, 16.3032], [2.949506, -0.605646, 17.113386], [1.402122, 4.282371, 17.853346], [2.968208, 2.171629, 18.511495], [1.395774, 0.08888, 19.22469], [2.955924, -2.023713, 19.93162], [1.379182, 5.94921, 0.396405], [2.960884, 3.852043, 1.113728], [1.376291, 1.758476, 1.801766], [2.940123, -0.364727, 2.472694], [1.341231, 4.536187, 3.224921], [2.965804, 2.505432, 3.973246], [1.373885, 0.349501, 4.487125], [1.332606, -1.178372, 15.043657], [1.493519, 3.306052, 13.793698], [9.396192, 1.024026, 13.476286], [1.655671, -1.103342, 12.55055], [9.457276, 3.800566, 11.76056], [1.589535, 1.678259, 11.216353], [9.487907, -0.387039, 10.527884], [1.621987, 4.462313, 9.70234], [9.463856, 2.414602, 9.02139], [1.596517, 0.275644, 8.497093], [0.136394, 5.161026, 7.679954], [1.505181, 2.995728, 6.629184], [9.363564, 0.757569, 6.488172], [2.812564, 5.191726, 5.267142], [6.13429, 3.615146, 15.812997], [4.572828, 1.441474, 16.322161], [6.103005, -0.600765, 17.085156], [4.538813, 4.307477, 17.835952], [6.107291, 2.176919, 18.507629], [4.537138, 0.091791, 19.206723], [6.102456, -2.021364, 19.925524], [4.527459, 5.955326, 0.390721], [6.101832, 3.850959, 1.110602], [4.527177, 1.761499, 1.798648], [6.089311, -0.364863, 2.470096], [4.492036, 4.538166, 3.216601], [6.115814, 2.50191, 3.971957], [4.525333, 0.348762, 4.487382], [4.425924, -1.187538, 15.029874], [4.654325, 3.278865, 13.796062], [3.09475, 1.031618, 13.534743], [4.802741, -1.089827, 12.56651], [3.158619, 3.801902, 11.777913], [4.732613, 1.674302, 11.223056], [3.189551, -0.394985, 10.534497], [4.769361, 4.458828, 9.702415], [3.15933, 2.410957, 9.027084], [4.742106, 0.27546, 8.493444], [3.282937, 5.156493, 7.68307], [4.655602, 2.991793, 6.619525], [3.05824, 0.753602, 6.490426], [5.961724, 5.190067, 5.265302], [9.286628, 3.686813, 15.82682], [7.742156, 1.453895, 16.288365], [9.258583, -0.690591, 17.273445], [7.675548, 4.29066, 17.844211], [9.262631, 2.175727, 18.507792], [7.671759, 0.091685, 19.221809], [9.254012, -2.041535, 19.964018], [7.674108, 5.952321, 0.392312], [9.255679, 3.850969, 1.104649], [7.675219, 1.75835, 1.801709], [9.240698, -0.373268, 2.48121], [7.64246, 4.537128, 3.224405], [9.265635, 2.502875, 3.963858], [7.676948, 0.348211, 4.488393], [7.654309, -1.143858, 14.981266], [7.796276, 3.318846, 13.800796], [6.220602, 1.055555, 13.538962], [7.918235, -1.113036, 12.486294], [6.30419, 3.796816, 11.766877], [7.872458, 1.686069, 11.210153], [6.326579, -0.398645, 10.530689], [7.922405, 4.457444, 9.687114], [6.306907, 2.409366, 9.020533], [7.895793, 0.278219, 8.494249], [6.435343, 5.158302, 7.679791], [7.805969, 2.990368, 6.613544], [6.212418, 0.748771, 6.488566], [9.11571, 5.189234, 5.265602], [9.256545, 0.218822, 15.385802]]}}, {"cell": "Σ5(210) tilt boundary with one N", "site": "interstitial, 6 neighbours at 2.07–2.19 Å and the next at 3.44", "energy_from_the_grain_eV": -2.425, "k_mesh": [4, 5, 2], "energy_eV": -417645.9641399829, "stress_GPa": [[1.6742, 0.1267, 0.2743], [0.1267, 2.1295, -0.4445], [0.2743, -0.4445, -1.645]], "total_site_moment_bohr_magnetons": 0.0, "start_made_by": "relaxation in the learned potential PET-OMat", "start_angstrom": {"symbols": ["Mo", "Mo", "Mo", "Mo", "Mo", "Mo", "Mo", "Mo", "Mo", "Mo", "Mo", "Mo", "Mo", "Mo", "Mo", "Mo", "Mo", "Mo", "Mo", "Mo", "Mo", "Mo", "Mo", "Mo", "Mo", "Mo", "Mo", "Mo", "Mo", "Mo", "Mo", "Mo", "Mo", "Mo", "Mo", "Mo", "Mo", "Mo", "Mo", "Mo", "Mo", "Mo", "Mo", "Mo", "Mo", "Mo", "Mo", "Mo", "Mo", "Mo", "Mo", "Mo", "Mo", "Mo", "Mo", "Mo", "Mo", "Mo", "Mo", "Mo", "Mo", "Mo", "Mo", "Mo", "Mo", "Mo", "Mo", "Mo", "Mo", "Mo", "Mo", "Mo", "Mo", "Mo", "Mo", "Mo", "Mo", "Mo", "Mo", "Mo", "Mo", "Mo", "Mo", "Mo", "N"], "cell": [[9.4533, 0.0, 0.0], [0.0, 7.046074, 0.0], [0.0, -3.053299, 20.233088]], "positions": [[2.97938, 3.570352, 15.842575], [1.424896, 1.41576, 16.32208], [2.96518, -0.632978, 17.112745], [1.40696, 4.275531, 17.841294], [2.988525, 2.139214, 18.504759], [1.412571, 0.048147, 19.200644], [2.984206, -2.064441, 19.920122], [1.408876, 5.903972, 0.373094], [2.98868, 3.803404, 1.087162], [1.41092, 1.702476, 1.780596], [2.980982, -0.42552, 2.454437], [1.386876, 4.489219, 3.206101], [2.988896, 2.426071, 3.912147], [1.404434, 0.288168, 4.489127], [1.353031, -1.209315, 15.033692], [1.457858, 3.31969, 13.819578], [9.352537, 1.075178, 13.599678], [1.560891, -1.037887, 12.601055], [9.406229, 3.841077, 11.799101], [1.511186, 1.733139, 11.242886], [9.412762, -0.326839, 10.572779], [1.537471, 4.523035, 9.749449], [9.395005, 2.477249, 9.027834], [1.532364, 0.34021, 8.520326], [-0.002235, 5.205108, 7.762368], [1.466688, 3.008559, 6.295143], [9.350241, 0.758431, 6.493797], [2.888584, 5.156994, 5.252205], [6.136511, 3.570352, 15.842575], [4.576621, 1.417477, 16.32301], [6.121949, -0.632978, 17.112745], [4.558072, 4.272523, 17.842221], [6.140724, 2.139214, 18.504759], [4.565415, 0.047406, 19.20184], [6.136925, -2.064441, 19.920122], [4.560565, 5.903013, 0.373209], [6.142151, 3.803404, 1.087162], [4.564624, 1.699053, 1.777535], [6.135163, -0.42552, 2.454437], [4.543564, 4.4824, 3.20036], [6.164347, 2.426071, 3.912147], [4.557945, 0.279399, 4.478505], [4.482221, -1.210237, 15.062498], [4.623591, 3.328603, 13.822233], [3.047129, 1.084115, 13.604257], [4.724415, -1.008519, 12.656602], [3.088277, 3.855498, 11.836629], [4.668355, 1.741575, 11.245127], [3.097463, -0.305687, 10.597109], [4.686112, 4.654743, 9.961337], [3.146055, 2.483961, 8.986401], [4.679579, 0.273841, 8.539621], [3.185795, 5.145977, 7.727232], [4.625887, 2.995889, 6.190746], [3.050387, 0.699177, 6.496121], [6.075859, 5.156994, 5.252205], [9.284595, 3.578602, 15.840257], [7.728347, 1.41576, 16.32208], [9.270214, -0.632827, 17.094184], [7.709185, 4.275531, 17.841294], [9.291274, 2.139964, 18.501971], [7.71826, 0.048147, 19.200644], [9.287215, -2.062792, 19.919344], [7.712255, 5.903972, 0.373094], [9.292065, 3.804882, 1.088632], [7.718329, 1.702476, 1.780596], [9.284722, -0.422241, 2.460666], [7.700253, 4.489219, 3.206101], [9.303271, 2.441282, 3.932722], [7.711457, 0.288168, 4.489127], [7.611412, -1.209315, 15.033692], [7.789325, 3.31969, 13.819578], [6.204646, 1.084115, 13.604257], [7.88794, -1.037887, 12.601055], [6.270882, 3.855498, 11.836629], [7.825525, 1.733139, 11.242886], [6.274762, -0.305687, 10.597109], [7.834754, 4.523035, 9.749449], [6.190656, 2.483961, 8.986401], [7.826795, 0.34021, 8.520326], [6.263036, 5.145977, 7.727232], [7.785087, 3.008559, 6.295143], [6.196796, 0.699177, 6.496121], [9.208871, 5.143859, 5.307669], [4.601212, 3.737091, 8.101226]]}, "relaxed_by_dft_angstrom": {"symbols": ["Mo", "Mo", "Mo", "Mo", "Mo", "Mo", "Mo", "Mo", "Mo", "Mo", "Mo", "Mo", "Mo", "Mo", "Mo", "Mo", "Mo", "Mo", "Mo", "Mo", "Mo", "Mo", "Mo", "Mo", "Mo", "Mo", "Mo", "Mo", "Mo", "Mo", "Mo", "Mo", "Mo", "Mo", "Mo", "Mo", "Mo", "Mo", "Mo", "Mo", "Mo", "Mo", "Mo", "Mo", "Mo", "Mo", "Mo", "Mo", "Mo", "Mo", "Mo", "Mo", "Mo", "Mo", "Mo", "Mo", "Mo", "Mo", "Mo", "Mo", "Mo", "Mo", "Mo", "Mo", "Mo", "Mo", "Mo", "Mo", "Mo", "Mo", "Mo", "Mo", "Mo", "Mo", "Mo", "Mo", "Mo", "Mo", "Mo", "Mo", "Mo", "Mo", "Mo", "Mo", "N"], "cell": [[9.4533, 0.0, 0.0], [0.0, 7.046074, 0.0], [0.0, -3.053299, 20.233088]], "positions": [[2.952231, 3.540997, 15.85375], [1.399435, 1.379909, 16.312612], [2.892102, -0.671, 17.124281], [1.358117, 4.243731, 17.853434], [2.94242, 2.102886, 18.507455], [1.368785, 0.014245, 19.19971], [2.93259, -2.105933, 19.92414], [1.365121, 5.863409, 0.382608], [2.937942, 3.758357, 1.093592], [1.368616, 1.658944, 1.786431], [2.942594, -0.465287, 2.464349], [1.357412, 4.440657, 3.217995], [2.951501, 2.368606, 3.923993], [1.378032, 0.228388, 4.510635], [1.207726, -1.211624, 15.024582], [1.500983, 3.356164, 13.835948], [9.390187, 1.12398, 13.576504], [1.669092, -0.977508, 12.603894], [9.4727, 3.916196, 11.807253], [1.58239, 1.803039, 11.25184], [9.494357, -0.268608, 10.571904], [1.622372, 4.593779, 9.765283], [9.45254, 2.559658, 9.025123], [1.582018, 0.436054, 8.544677], [0.139063, 5.252734, 7.721636], [1.455907, 3.002681, 6.271313], [9.348559, 0.763176, 6.511398], [2.86036, 5.117988, 5.275202], [6.10707, 3.540144, 15.85555], [4.549686, 1.384988, 16.312421], [6.046972, -0.669028, 17.109161], [4.508542, 4.242786, 17.84958], [6.095234, 2.101429, 18.506714], [4.520104, 0.012339, 19.199106], [6.085211, -2.10292, 19.915133], [4.515083, 5.864173, 0.378567], [6.093458, 3.756876, 1.090823], [4.518774, 1.655415, 1.780731], [6.094262, -0.457653, 2.448191], [4.509018, 4.431939, 3.20658], [6.120582, 2.360227, 3.918475], [4.532459, 0.226337, 4.495401], [4.333435, -1.214387, 15.039293], [4.669351, 3.361033, 13.828663], [3.080738, 1.12509, 13.581303], [4.840761, -0.953216, 12.654336], [3.156079, 3.916937, 11.833316], [4.745688, 1.804555, 11.247319], [3.179349, -0.243573, 10.59854], [4.769666, 4.711307, 9.958686], [3.199641, 2.554773, 8.999862], [4.729682, 0.338625, 8.549725], [3.252886, 5.221647, 7.753255], [4.606438, 3.000097, 6.182984], [3.056658, 0.727307, 6.508417], [6.054067, 5.129998, 5.199388], [9.259717, 3.545445, 15.850885], [7.699338, 1.382686, 16.312075], [9.194859, -0.670371, 17.100568], [7.659224, 4.244697, 17.84904], [9.246154, 2.102556, 18.50326], [7.671769, 0.014423, 19.195481], [9.236034, -2.104262, 19.918199], [7.668034, 5.864076, 0.378339], [9.244516, 3.758517, 1.089872], [7.674088, 1.661209, 1.78041], [9.247598, -0.461599, 2.461614], [7.670969, 4.443106, 3.209091], [9.26169, 2.374031, 3.931017], [7.687363, 0.234397, 4.497258], [7.481306, -1.220988, 15.011165], [7.826254, 3.351792, 13.831989], [6.248, 1.130673, 13.579427], [7.98082, -0.980383, 12.589821], [6.34111, 3.92313, 11.834901], [7.901479, 1.801257, 11.24719], [6.354275, -0.24905, 10.586553], [7.927416, 4.590933, 9.739589], [6.273642, 2.55622, 8.999296], [7.878437, 0.40634, 8.533144], [6.360422, 5.167544, 7.675782], [7.788154, 2.980425, 6.259244], [6.212686, 0.707491, 6.519079], [9.164089, 5.110393, 5.277067], [4.767348, 3.791319, 8.09059]]}}, {"cell": "Σ5(210) tilt boundary with one N", "site": "interstitial, 5 neighbours at 1.99–2.08 Å and the next at 3.26", "energy_from_the_grain_eV": -2.128, "k_mesh": [4, 5, 2], "energy_eV": -417645.65573882853, "stress_GPa": [[1.4562, 0.0067, -0.6217], [0.0067, 1.7442, 0.479], [-0.6217, 0.479, -1.8897]], "total_site_moment_bohr_magnetons": 0.0, "start_made_by": "relaxation in the learned potential PET-OMat", "start_angstrom": {"symbols": ["Mo", "Mo", "Mo", "Mo", "Mo", "Mo", "Mo", "Mo", "Mo", "Mo", "Mo", "Mo", "Mo", "Mo", "Mo", "Mo", "Mo", "Mo", "Mo", "Mo", "Mo", "Mo", "Mo", "Mo", "Mo", "Mo", "Mo", "Mo", "Mo", "Mo", "Mo", "Mo", "Mo", "Mo", "Mo", "Mo", "Mo", "Mo", "Mo", "Mo", "Mo", "Mo", "Mo", "Mo", "Mo", "Mo", "Mo", "Mo", "Mo", "Mo", "Mo", "Mo", "Mo", "Mo", "Mo", "Mo", "Mo", "Mo", "Mo", "Mo", "Mo", "Mo", "Mo", "Mo", "Mo", "Mo", "Mo", "Mo", "Mo", "Mo", "Mo", "Mo", "Mo", "Mo", "Mo", "Mo", "Mo", "Mo", "Mo", "Mo", "Mo", "Mo", "Mo", "Mo", "N"], "cell": [[9.4533, 0.0, 0.0], [0.0, 7.046074, 0.0], [0.0, -3.053299, 20.233088]], "positions": [[2.988323, 3.578945, 15.83127], [1.426169, 1.449625, 16.335915], [2.96987, -0.595564, 17.188848], [1.403168, 4.325877, 17.848656], [2.990457, 2.201745, 18.513956], [1.407192, 0.113544, 19.227045], [2.984855, -2.000556, 19.940749], [1.408061, 5.979307, 0.384679], [2.98874, 3.878293, 1.102913], [1.411156, 1.783463, 1.79538], [2.97925, -0.344021, 2.466192], [1.384897, 4.562373, 3.208462], [2.999209, 2.529877, 3.9614], [1.402697, 0.377081, 4.469882], [1.405855, -1.213075, 15.093016], [1.436827, 3.318065, 13.791782], [9.372691, 1.000561, 13.56488], [1.643934, -1.172325, 12.472971], [9.415552, 3.747501, 11.754], [1.530798, 1.59648, 11.225438], [9.418564, -0.439841, 10.516457], [1.545777, 4.403662, 9.689264], [9.407736, 2.357961, 9.024709], [1.532776, 0.226695, 8.45778], [0.019483, 5.117254, 7.681642], [1.480879, 2.979518, 6.656533], [9.350282, 0.7407, 6.471509], [2.885015, 5.20643, 5.246443], [6.140804, 3.62219, 15.824808], [4.583214, 1.450303, 16.337036], [6.132644, -0.575421, 17.120963], [4.566508, 4.32588, 17.849131], [6.143458, 2.206779, 18.510261], [4.574108, 0.11356, 19.227501], [6.137699, -1.993822, 19.93046], [4.559802, 5.979325, 0.385097], [6.140811, 3.87915, 1.098835], [4.563718, 1.783482, 1.79575], [6.13027, -0.342376, 2.462936], [4.538092, 4.562414, 3.209409], [6.151185, 2.530973, 3.960037], [4.556229, 0.376765, 4.470441], [4.421226, -1.211741, 15.095808], [4.679393, 3.31773, 13.791599], [3.059459, 1.170918, 13.738395], [4.677897, -1.170545, 12.47669], [3.117066, 3.689423, 11.741678], [4.683041, 1.596607, 11.226322], [3.12577, -0.458756, 10.441897], [4.707977, 4.404068, 9.690744], [3.107744, 2.350418, 9.018131], [4.704594, 0.226589, 8.458074], [3.178314, 5.111878, 7.675027], [4.63447, 2.978793, 6.658203], [3.053522, 0.735342, 6.467925], [6.033653, 5.20907, 5.250507], [9.288023, 3.623361, 15.824086], [7.730928, 1.456841, 16.331013], [9.262191, -0.57528, 17.117361], [7.711854, 4.330678, 17.842763], [9.291326, 2.206645, 18.509401], [7.717614, 0.112506, 19.208766], [9.285494, -1.993652, 19.929667], [7.710675, 5.978081, 0.380576], [9.290052, 3.879117, 1.098397], [7.714044, 1.784991, 1.791304], [9.281319, -0.342216, 2.462496], [7.687956, 4.563185, 3.210182], [9.300361, 2.531042, 3.959726], [7.706112, 0.376343, 4.467105], [7.633567, -1.20656, 15.03103], [7.7857, 3.258482, 13.788052], [6.199603, 1.004172, 13.573664], [7.892194, -1.13578, 12.576776], [6.272639, 3.749946, 11.755246], [7.832227, 1.611451, 11.22555], [6.285722, -0.439424, 10.519211], [7.853571, 4.4159, 9.706288], [6.260565, 2.35775, 9.02556], [7.845307, 0.230731, 8.480109], [6.334183, 5.116527, 7.683323], [7.784294, 2.985286, 6.662966], [6.212051, 0.74023, 6.472251], [9.192812, 5.209361, 5.248992], [3.034869, -0.876922, 13.80961]]}, "relaxed_by_dft_angstrom": {"symbols": ["Mo", "Mo", "Mo", "Mo", "Mo", "Mo", "Mo", "Mo", "Mo", "Mo", "Mo", "Mo", "Mo", "Mo", "Mo", "Mo", "Mo", "Mo", "Mo", "Mo", "Mo", "Mo", "Mo", "Mo", "Mo", "Mo", "Mo", "Mo", "Mo", "Mo", "Mo", "Mo", "Mo", "Mo", "Mo", "Mo", "Mo", "Mo", "Mo", "Mo", "Mo", "Mo", "Mo", "Mo", "Mo", "Mo", "Mo", "Mo", "Mo", "Mo", "Mo", "Mo", "Mo", "Mo", "Mo", "Mo", "Mo", "Mo", "Mo", "Mo", "Mo", "Mo", "Mo", "Mo", "Mo", "Mo", "Mo", "Mo", "Mo", "Mo", "Mo", "Mo", "Mo", "Mo", "Mo", "Mo", "Mo", "Mo", "Mo", "Mo", "Mo", "Mo", "Mo", "Mo", "N"], "cell": [[9.4533, 0.0, 0.0], [0.0, 7.046074, 0.0], [0.0, -3.053299, 20.233088]], "positions": [[3.010479, 3.591455, 15.816163], [1.422473, 1.478569, 16.333702], [2.983646, -0.572465, 17.179846], [1.405752, 4.34231, 17.842194], [2.981947, 2.218446, 18.521643], [1.392178, 0.131238, 19.221756], [2.972837, -1.980201, 19.940156], [1.394037, 5.997613, 0.383902], [2.973936, 3.893476, 1.104834], [1.391374, 1.79991, 1.795316], [2.955836, -0.32885, 2.4645], [1.356074, 4.577513, 3.202258], [2.979864, 2.54015, 3.966311], [1.386522, 0.383853, 4.467327], [1.514526, -1.227231, 15.103461], [1.415612, 3.271609, 13.794577], [9.396595, 0.994162, 13.558872], [1.600059, -1.214341, 12.432739], [9.415737, 3.722877, 11.747087], [1.537602, 1.580781, 11.227078], [9.423946, -0.454428, 10.505027], [1.566284, 4.383009, 9.682054], [9.423011, 2.339332, 9.017173], [1.546771, 0.207478, 8.4586], [0.06685, 5.092188, 7.676291], [1.488542, 2.955396, 6.65672], [9.348919, 0.715766, 6.472671], [2.838013, 5.204024, 5.248074], [6.154132, 3.635231, 15.824649], [4.58623, 1.47978, 16.342266], [6.149187, -0.548778, 17.133092], [4.56636, 4.334792, 17.859757], [6.13665, 2.224858, 18.518275], [4.561225, 0.12984, 19.227017], [6.128226, -1.978452, 19.931816], [4.547108, 5.994732, 0.39113], [6.129274, 3.891, 1.099482], [4.546564, 1.799967, 1.797781], [6.108591, -0.331576, 2.461788], [4.508837, 4.576398, 3.207583], [6.134497, 2.542445, 3.963211], [4.540648, 0.388441, 4.468321], [4.50637, -1.225961, 15.164444], [4.710166, 3.267498, 13.787536], [3.060732, 1.136512, 13.782595], [4.628262, -1.207004, 12.487058], [3.111859, 3.659058, 11.752285], [4.698582, 1.580229, 11.228634], [3.13732, -0.476343, 10.45049], [4.72971, 4.389128, 9.69349], [3.12599, 2.332132, 9.007534], [4.721717, 0.207167, 8.462919], [3.223232, 5.090371, 7.667708], [4.638535, 2.965783, 6.66098], [3.05494, 0.717773, 6.465033], [5.98755, 5.205528, 5.256945], [9.306723, 3.659521, 15.803995], [7.735803, 1.482609, 16.33], [9.28519, -0.543811, 17.083061], [7.716892, 4.35198, 17.834967], [9.287076, 2.228254, 18.503454], [7.706249, 0.127757, 19.208012], [9.275776, -1.974867, 19.920527], [7.698371, 5.998141, 0.377469], [9.277657, 3.892671, 1.093552], [7.697673, 1.800122, 1.792118], [9.258867, -0.33023, 2.458401], [7.65881, 4.578838, 3.201704], [9.28456, 2.539926, 3.963926], [7.690369, 0.384819, 4.463243], [7.614862, -1.19496, 15.029177], [7.789651, 3.260749, 13.785034], [6.189099, 0.990144, 13.546295], [7.915587, -1.143793, 12.591093], [6.265629, 3.745052, 11.762726], [7.839568, 1.600968, 11.22827], [6.289697, -0.453255, 10.528798], [7.871208, 4.404573, 9.708182], [6.272871, 2.344007, 9.026522], [7.858045, 0.213506, 8.482147], [6.375529, 5.095702, 7.68203], [7.789013, 2.969711, 6.679895], [6.213727, 0.728252, 6.474063], [9.139675, 5.200826, 5.249809], [3.064045, -0.850035, 13.804286]]}}], "run_times": ["r²SCAN equation of state in the DFT code (1 atoms): 13 s on 16 vCPUs (Intel Xeon).", "vibrations with the learned potential PET-OMat (128 atoms): 84 s on 16 vCPUs (AMD EPYC).", "search for sites, and vibrations, with the learned potential PET-OMat, 4 runs (84 to 128 atoms): 123 to 239 s each on 16 vCPUs (AMD EPYC, Intel Xeon).", "r²SCAN relaxation, 9 runs (84 to 128 atoms): 46 to 894 s each on 16 vCPUs (AMD EPYC, Intel Xeon).", "r²SCAN relaxation, 3 runs (96 to 129 atoms): 144 to 732 s each on 60 vCPUs (AMD EPYC).", "search for the boundary's structure with the learned potential PET-OMat, 3 runs (84 to 108 atoms): 34 to 50 s each on 16 vCPUs (AMD EPYC)."]}